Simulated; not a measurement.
{"material": "N in Co at 750 K", "family": "solutes at the grain boundaries of liners, plugs and other chip metals", "design": {"metal": "Co", "solute": "N", "kelvin": 750}, "subject": "A solute's segregation to high-angle grain boundaries of a metal", "method": "The DFT code: r²SCAN with PAW at 420 eV and Gaussian smearing of 0.2 eV, extrapolated to none, with spin where the host is Co, and a starting spin on solutes that may keep one. One solute lies in a crystal of 96 to 128 atoms, or at one of three high-angle boundaries in a periodic bicrystal of 80 to 112. The learned potential PET-OMat (or PET-MAD, for Ti, and for O and F in Co, Mo and W) picks up to four sites at each, and DFT relaxes them. The boundaries' widths, the harmonic vibrations and the thermal expansion come from such a potential. White and Coghlan's isotherm combines the sites. Each energy is corrected, from DFT's stress, for the strain that the cell would release if the grain could swell or the boundary widen. The boundary's stiffness is the potential's.", "check_against_measurements": {"summary": "No usable free energy of one solute was found measured in any of these metals, so the checks are on others. On fourteen pairs in Cu, Ni, Al, Pt and Nb, the change between two solutes was 0.28 eV off, against 0.46 for predicting no change, and on ten in Fe it was 0.55 against 0.35, mostly since P and S were 1.1 and 0.7 eV too strong, with nearly every large change in the right direction. The measured values were about 0.6 of ours, so the error grows with the strength. Four pairs in hcp metals were checked, which is too few for a verdict. Ca and Y in Mg (−0.37 and −0.25 eV) were near the −0.32 and −0.27 that we derived from single boundaries' profiles (Mouhib 2024, whose own value from the peak is about −0.16, and Robson 2016). Co and Cr in Zr were too strong by 1.2 and 0.5 eV, against tracer diffusion's −0.07 and 0 (Corvalán Moya 2007), and the cause is unchecked. In an as-grown Ru film, which needn't be at equilibrium, one impurity that segregates in our calculation wasn't enriched at the boundaries (Wang and co-workers). Nothing checks the deepest site or the added volume, and the clean boundaries' energies, which the reports print, failed a check against hot metals, by threefold in W and Mo.", "properties": {"free energy of segregation to the boundaries": {"bar": "unchecked", "least_change_taken_as_resolved": "0.7 eV"}}, "failed": {"a clean boundary's energy": "an error in a change of 0.60 in the logarithm, against a bar of 0.30 and 0.50 for predicting no change"}}, "limits": "Three ordered boundaries stand for a polycrystal's. The sites fill independently, so solutes neither attract nor repel one another, beyond their own images 5 to 10 Å away. Whether the solute would dissolve or precipitate isn't tested. A site is set aside if the boundary rebuilds around it and stays so without the solute. In the small cell one grain can slide about 1 Å towards a solute. Such sites are kept, and their number is rough. A solute with no preference comes out near −0.05 eV, since the sites that are counted can make several monolayers. The boundaries in Ti, hcp Co and Au include twins or other boundaries of low energy, since some that are more general rebuild in the potential. r²SCAN in the DFT code gives hcp Co a fault of −75 mJ/m², against a measured 27 (Korner 1983), and magnetises Pd, which is held nonmagnetic here. The causes are unchecked. A solute with spin starts from one state in each cell, and no lower one is sought. In test cells of non-magnetic metals, of which only Cu's had a grain boundary, other starts lowered none by more than 0.13 eV, except Co in Au (0.7 eV). At the twist boundaries of Ti and hcp Co, the k-mesh lacks some of the cell's symmetry along its long axis, which the DFT code may warn of. The effect wasn't measured.", "values": [{"property": "volume that one dissolved atom adds", "value": 6.264, "unit": "Å³"}, {"property": "free energy of segregation to the boundaries", "value": -0.748, "unit": "eV"}, {"property": "segregation energy at the deepest site that was calculated", "value": -1.147, "unit": "eV"}], "free_energy_of_segregation_eV_by_kelvin": {"400": -0.691, "500": -0.71, "600": -0.729, "700": -0.743, "800": -0.751, "900": -0.753}, "report": "Co is fcc here, with a = 3.514 Å and a bulk modulus of 210 GPa, and is ferromagnetic, with 1.95 µB an atom.\nIn the grain, N (interstitial, 6 neighbours at 1.87 Å and the next at 3.07) changes the volume by +6.26 Å³, or +58% of one Co atom's. The learned potential PET-OMat relaxed that cell, and r²SCAN relaxed it further.\nThe energy to move one N from the grain to each site, without vibrations, so that a negative one attracts it. The learned potential PET-OMat picked and first relaxed these sites, and r²SCAN in the DFT code relaxed them further wherever its forces asked for that. A site's number names a place in that clean boundary, and is the same for every solute in this metal. Its count can take in other sites that are nearly alike.\n  Σ5(210) tilt, clean 1.48 J/m² at 0 K:\n    -1.15 eV, counted as 7.2 sites/nm² (interstitial, 6 neighbours at 1.90–1.94 Å and the next at 3.15)\n    -0.58 eV, counted as 14.5 sites/nm² (interstitial, 6 neighbours at 1.83–1.97 Å and the next at 3.01)\n    -0.58 eV, counted as 7.2 sites/nm² (interstitial, 5 neighbours at 1.88–1.91 Å and the next at 2.73)\n    Sites set aside, since the metal stayed rebuilt in the potential once the solute was gone: 3.\n  Σ5(310) tilt, clean 1.42 J/m² at 0 K:\n    -1.05 eV, counted as 5.1 sites/nm² (interstitial, 7 neighbours at 1.92–2.18 Å and the next at 3.30)\n    -0.52 eV, counted as 10.2 sites/nm² (interstitial, 5 neighbours at 1.85–1.89 Å and the next at 2.76)\n    -0.14 eV, counted as 10.2 sites/nm² (interstitial, with like sites only 2.51 Å apart, 6 neighbours at 1.86–1.88 Å and the next at 3.06)\n  Σ5(100) twist, clean 1.22 J/m² at 0 K:\n    -0.62 eV, counted as 6.5 sites/nm² (interstitial, 7 neighbours at 1.88–2.20 Å and the next at 2.94)\n    -0.57 eV, counted as 16.2 sites/nm² (interstitial, 6 neighbours at 1.88–2.02 Å and the next at 2.63)\n    -0.55 eV, counted as 3.2 sites/nm² (interstitial, 6 neighbours at 1.88–2.03 Å and the next at 2.58)\n    -0.07 eV, counted as 6.5 sites/nm² (in place of one Co, with the grains slid, 6 neighbours at 1.87–2.05 Å and the next at 3.03)\n    Sites set aside, since the metal stayed rebuilt in the potential once the solute was gone: 1.\nTo the three boundaries together, at 750 K and a quarter of a monolayer, the free energy of segregation is -0.75 eV. It would be -0.73 without the vibrations and thermal expansion, which are the learned potential's, on the structures that it relaxed.", "cells": [{"cell": "clean grain", "dft_version": "0.2.0", "k_mesh": [6, 6, 6], "energy_eV": -554207.6411889852, "stress_GPa": [[0.1289, 0.0, -0.0], [0.0, 0.1289, 0.0], [-0.0, 0.0, 0.1289]], "total_site_moment_bohr_magnetons": 210.28, "start_made_by": "the ideal lattice", "start_angstrom": {"symbols": ["Co", "Co", "Co", "Co", "Co", "Co", "Co", "Co", "Co", "Co", "Co", "Co", "Co", "Co", "Co", "Co", "Co", "Co", "Co", "Co", "Co", "Co", "Co", "Co", "Co", "Co", "Co", "Co", "Co", "Co", "Co", "Co", "Co", "Co", "Co", "Co", "Co", "Co", "Co", "Co", "Co", "Co", "Co", "Co", "Co", "Co", "Co", "Co", "Co", "Co", "Co", "Co", "Co", "Co", "Co", "Co", "Co", "Co", "Co", "Co", "Co", "Co", "Co", "Co", "Co", "Co", "Co", "Co", "Co", "Co", "Co", "Co", "Co", "Co", "Co", "Co", "Co", "Co", "Co", "Co", "Co", "Co", "Co", "Co", "Co", "Co", "Co", "Co", "Co", "Co", "Co", "Co", "Co", "Co", "Co", "Co", "Co", "Co", "Co", "Co", "Co", "Co", "Co", "Co", "Co", "Co", "Co", "Co"], "cell": [[10.5414, 0.0, 0.0], [0.0, 10.5414, 0.0], [0.0, 0.0, 10.5414]], "positions": [[0.0, 0.0, 0.0], [0.0, 1.7569, 1.7569], [1.7569, 0.0, 1.7569], [1.7569, 1.7569, 0.0], [0.0, 0.0, 3.5138], [0.0, 1.7569, 5.2707], [1.7569, 0.0, 5.2707], [1.7569, 1.7569, 3.5138], [0.0, 0.0, 7.0276], [0.0, 1.7569, 8.7845], [1.7569, 0.0, 8.7845], [1.7569, 1.7569, 7.0276], [0.0, 3.5138, 0.0], [0.0, 5.2707, 1.7569], [1.7569, 3.5138, 1.7569], [1.7569, 5.2707, 0.0], [0.0, 3.5138, 3.5138], [0.0, 5.2707, 5.2707], [1.7569, 3.5138, 5.2707], [1.7569, 5.2707, 3.5138], [0.0, 3.5138, 7.0276], [0.0, 5.2707, 8.7845], [1.7569, 3.5138, 8.7845], [1.7569, 5.2707, 7.0276], [0.0, 7.0276, 0.0], [0.0, 8.7845, 1.7569], [1.7569, 7.0276, 1.7569], [1.7569, 8.7845, 0.0], [0.0, 7.0276, 3.5138], [0.0, 8.7845, 5.2707], [1.7569, 7.0276, 5.2707], [1.7569, 8.7845, 3.5138], [0.0, 7.0276, 7.0276], [0.0, 8.7845, 8.7845], [1.7569, 7.0276, 8.7845], [1.7569, 8.7845, 7.0276], [3.5138, 0.0, 0.0], [3.5138, 1.7569, 1.7569], [5.2707, 0.0, 1.7569], [5.2707, 1.7569, 0.0], [3.5138, 0.0, 3.5138], [3.5138, 1.7569, 5.2707], [5.2707, 0.0, 5.2707], [5.2707, 1.7569, 3.5138], [3.5138, 0.0, 7.0276], [3.5138, 1.7569, 8.7845], [5.2707, 0.0, 8.7845], [5.2707, 1.7569, 7.0276], [3.5138, 3.5138, 0.0], [3.5138, 5.2707, 1.7569], [5.2707, 3.5138, 1.7569], [5.2707, 5.2707, 0.0], [3.5138, 3.5138, 3.5138], [3.5138, 5.2707, 5.2707], [5.2707, 3.5138, 5.2707], [5.2707, 5.2707, 3.5138], [3.5138, 3.5138, 7.0276], [3.5138, 5.2707, 8.7845], [5.2707, 3.5138, 8.7845], [5.2707, 5.2707, 7.0276], [3.5138, 7.0276, 0.0], [3.5138, 8.7845, 1.7569], [5.2707, 7.0276, 1.7569], [5.2707, 8.7845, 0.0], [3.5138, 7.0276, 3.5138], [3.5138, 8.7845, 5.2707], [5.2707, 7.0276, 5.2707], [5.2707, 8.7845, 3.5138], [3.5138, 7.0276, 7.0276], [3.5138, 8.7845, 8.7845], [5.2707, 7.0276, 8.7845], [5.2707, 8.7845, 7.0276], [7.0276, 0.0, 0.0], [7.0276, 1.7569, 1.7569], [8.7845, 0.0, 1.7569], [8.7845, 1.7569, 0.0], [7.0276, 0.0, 3.5138], [7.0276, 1.7569, 5.2707], [8.7845, 0.0, 5.2707], [8.7845, 1.7569, 3.5138], [7.0276, 0.0, 7.0276], [7.0276, 1.7569, 8.7845], [8.7845, 0.0, 8.7845], [8.7845, 1.7569, 7.0276], [7.0276, 3.5138, 0.0], [7.0276, 5.2707, 1.7569], [8.7845, 3.5138, 1.7569], [8.7845, 5.2707, 0.0], [7.0276, 3.5138, 3.5138], [7.0276, 5.2707, 5.2707], [8.7845, 3.5138, 5.2707], [8.7845, 5.2707, 3.5138], [7.0276, 3.5138, 7.0276], [7.0276, 5.2707, 8.7845], [8.7845, 3.5138, 8.7845], [8.7845, 5.2707, 7.0276], [7.0276, 7.0276, 0.0], [7.0276, 8.7845, 1.7569], [8.7845, 7.0276, 1.7569], [8.7845, 8.7845, 0.0], [7.0276, 7.0276, 3.5138], [7.0276, 8.7845, 5.2707], [8.7845, 7.0276, 5.2707], [8.7845, 8.7845, 3.5138], [7.0276, 7.0276, 7.0276], [7.0276, 8.7845, 8.7845], [8.7845, 7.0276, 8.7845], [8.7845, 8.7845, 7.0276]]}, "relaxed_by_dft_angstrom": {"symbols": ["Co", "Co", "Co", "Co", "Co", "Co", "Co", "Co", "Co", "Co", "Co", "Co", "Co", "Co", "Co", "Co", "Co", "Co", "Co", "Co", "Co", "Co", "Co", "Co", "Co", "Co", "Co", "Co", "Co", "Co", "Co", "Co", "Co", "Co", "Co", "Co", "Co", "Co", "Co", "Co", "Co", "Co", "Co", "Co", "Co", "Co", "Co", "Co", "Co", "Co", "Co", "Co", "Co", "Co", "Co", "Co", "Co", "Co", "Co", "Co", "Co", "Co", "Co", "Co", "Co", "Co", "Co", "Co", "Co", "Co", "Co", "Co", "Co", "Co", "Co", "Co", "Co", "Co", "Co", "Co", "Co", "Co", "Co", "Co", "Co", "Co", "Co", "Co", "Co", "Co", "Co", "Co", "Co", "Co", "Co", "Co", "Co", "Co", "Co", "Co", "Co", "Co", "Co", "Co", "Co", "Co", "Co", "Co"], "cell": [[10.5414, 0.0, 0.0], [0.0, 10.5414, 0.0], [0.0, 0.0, 10.5414]], "positions": [[0.0, 0.0, 0.0], [0.0, 1.7569, 1.7569], [1.7569, 0.0, 1.7569], [1.7569, 1.7569, 0.0], [0.0, 0.0, 3.5138], [0.0, 1.7569, 5.2707], [1.7569, 0.0, 5.2707], [1.7569, 1.7569, 3.5138], [0.0, 0.0, 7.0276], [0.0, 1.7569, 8.7845], [1.7569, 0.0, 8.7845], [1.7569, 1.7569, 7.0276], [0.0, 3.5138, 0.0], [0.0, 5.2707, 1.7569], [1.7569, 3.5138, 1.7569], [1.7569, 5.2707, 0.0], [0.0, 3.5138, 3.5138], [0.0, 5.2707, 5.2707], [1.7569, 3.5138, 5.2707], [1.7569, 5.2707, 3.5138], [0.0, 3.5138, 7.0276], [0.0, 5.2707, 8.7845], [1.7569, 3.5138, 8.7845], [1.7569, 5.2707, 7.0276], [0.0, 7.0276, 0.0], [0.0, 8.7845, 1.7569], [1.7569, 7.0276, 1.7569], [1.7569, 8.7845, 0.0], [0.0, 7.0276, 3.5138], [0.0, 8.7845, 5.2707], [1.7569, 7.0276, 5.2707], [1.7569, 8.7845, 3.5138], [0.0, 7.0276, 7.0276], [0.0, 8.7845, 8.7845], [1.7569, 7.0276, 8.7845], [1.7569, 8.7845, 7.0276], [3.5138, 0.0, 0.0], [3.5138, 1.7569, 1.7569], [5.2707, 0.0, 1.7569], [5.2707, 1.7569, 0.0], [3.5138, 0.0, 3.5138], [3.5138, 1.7569, 5.2707], [5.2707, 0.0, 5.2707], [5.2707, 1.7569, 3.5138], [3.5138, 0.0, 7.0276], [3.5138, 1.7569, 8.7845], [5.2707, 0.0, 8.7845], [5.2707, 1.7569, 7.0276], [3.5138, 3.5138, 0.0], [3.5138, 5.2707, 1.7569], [5.2707, 3.5138, 1.7569], [5.2707, 5.2707, 0.0], [3.5138, 3.5138, 3.5138], [3.5138, 5.2707, 5.2707], [5.2707, 3.5138, 5.2707], [5.2707, 5.2707, 3.5138], [3.5138, 3.5138, 7.0276], [3.5138, 5.2707, 8.7845], [5.2707, 3.5138, 8.7845], [5.2707, 5.2707, 7.0276], [3.5138, 7.0276, 0.0], [3.5138, 8.7845, 1.7569], [5.2707, 7.0276, 1.7569], [5.2707, 8.7845, 0.0], [3.5138, 7.0276, 3.5138], [3.5138, 8.7845, 5.2707], [5.2707, 7.0276, 5.2707], [5.2707, 8.7845, 3.5138], [3.5138, 7.0276, 7.0276], [3.5138, 8.7845, 8.7845], [5.2707, 7.0276, 8.7845], [5.2707, 8.7845, 7.0276], [7.0276, 0.0, 0.0], [7.0276, 1.7569, 1.7569], [8.7845, 0.0, 1.7569], [8.7845, 1.7569, 0.0], [7.0276, 0.0, 3.5138], [7.0276, 1.7569, 5.2707], [8.7845, 0.0, 5.2707], [8.7845, 1.7569, 3.5138], [7.0276, 0.0, 7.0276], [7.0276, 1.7569, 8.7845], [8.7845, 0.0, 8.7845], [8.7845, 1.7569, 7.0276], [7.0276, 3.5138, 0.0], [7.0276, 5.2707, 1.7569], [8.7845, 3.5138, 1.7569], [8.7845, 5.2707, 0.0], [7.0276, 3.5138, 3.5138], [7.0276, 5.2707, 5.2707], [8.7845, 3.5138, 5.2707], [8.7845, 5.2707, 3.5138], [7.0276, 3.5138, 7.0276], [7.0276, 5.2707, 8.7845], [8.7845, 3.5138, 8.7845], [8.7845, 5.2707, 7.0276], [7.0276, 7.0276, 0.0], [7.0276, 8.7845, 1.7569], [8.7845, 7.0276, 1.7569], [8.7845, 8.7845, 0.0], [7.0276, 7.0276, 3.5138], [7.0276, 8.7845, 5.2707], [8.7845, 7.0276, 5.2707], [8.7845, 8.7845, 3.5138], [7.0276, 7.0276, 7.0276], [7.0276, 8.7845, 8.7845], [8.7845, 7.0276, 8.7845], [8.7845, 8.7845, 7.0276]]}}, {"cell": "grain with one N", "site": "interstitial, 6 neighbours at 1.87 Å and the next at 3.07", "energy_from_the_grain_eV": 0.0, "dft_version": "0.2.0", "k_mesh": [6, 6, 6], "energy_eV": -554591.2492522593, "stress_GPa": [[-0.9935, 0.0, 0.0], [0.0, -0.9935, -0.0], [0.0, -0.0, -0.9935]], "total_site_moment_bohr_magnetons": 208.7, "start_made_by": "relaxation in the learned potential PET-OMat", "start_angstrom": {"symbols": ["Co", "Co", "Co", "Co", "Co", "Co", "Co", "Co", "Co", "Co", "Co", "Co", "Co", "Co", "Co", "Co", "Co", "Co", "Co", "Co", "Co", "Co", "Co", "Co", "Co", "Co", "Co", "Co", "Co", "Co", "Co", "Co", "Co", "Co", "Co", "Co", "Co", "Co", "Co", "Co", "Co", "Co", "Co", "Co", "Co", "Co", "Co", "Co", "Co", "Co", "Co", "Co", "Co", "Co", "Co", "Co", "Co", "Co", "Co", "Co", "Co", "Co", "Co", "Co", "Co", "Co", "Co", "Co", "Co", "Co", "Co", "Co", "Co", "Co", "Co", "Co", "Co", "Co", "Co", "Co", "Co", "Co", "Co", "Co", "Co", "Co", "Co", "Co", "Co", "Co", "Co", "Co", "Co", "Co", "Co", "Co", "Co", "Co", "Co", "Co", "Co", "Co", "Co", "Co", "Co", "Co", "Co", "Co", "N"], "cell": [[10.5414, 0.0, 0.0], [0.0, 10.5414, 0.0], [0.0, 0.0, 10.5414]], "positions": [[-0.095346, 0.002831, 0.005463], [-0.027485, 1.788575, 1.791207], [1.758259, 0.002831, 1.859069], [1.758259, 1.856437, 0.005463], [-0.008911, 0.002831, 3.528045], [-0.000875, 1.761965, 5.276163], [1.758259, 0.002831, 5.276163], [1.758259, 1.770001, 3.528045], [-0.008911, 0.002831, 7.024281], [-0.027485, 1.788575, 8.761119], [1.758259, 0.002831, 8.693257], [1.758259, 1.770001, 7.024281], [-0.008911, 3.525413, 0.005463], [-0.000875, 5.273531, 1.764597], [1.758259, 3.525413, 1.772633], [1.758259, 5.273531, 0.005463], [-0.001923, 3.523162, 3.525794], [-0.002029, 5.273531, 5.276163], [1.758259, 3.524424, 5.276163], [1.758259, 5.273531, 3.527056], [-0.001923, 3.523162, 7.026533], [-0.000875, 5.273531, 8.787729], [1.758259, 3.525413, 8.779693], [1.758259, 5.273531, 7.02527], [-0.008911, 7.021649, 0.005463], [-0.027485, 8.758487, 1.791207], [1.758259, 7.021649, 1.772633], [1.758259, 8.690625, 0.005463], [-0.001923, 7.023901, 3.525794], [-0.000875, 8.785097, 5.276163], [1.758259, 7.022638, 5.276163], [1.758259, 8.777061, 3.528045], [-0.001923, 7.023901, 7.026533], [-0.027485, 8.758487, 8.761119], [1.758259, 7.021649, 8.779693], [1.758259, 8.777061, 7.024281], [3.611865, 0.002831, 0.005463], [3.544003, 1.788575, 1.791207], [5.280841, 0.002831, 1.772633], [5.280841, 1.770001, 0.005463], [3.525429, 0.002831, 3.528045], [3.517393, 1.761965, 5.276163], [5.279852, 0.002831, 5.276163], [5.27859, 1.763013, 3.525794], [3.525429, 0.002831, 7.024281], [3.544003, 1.788575, 8.761119], [5.280841, 0.002831, 8.779693], [5.27859, 1.763013, 7.026533], [3.525429, 3.525413, 0.005463], [3.517393, 5.273531, 1.764597], [5.27859, 3.523162, 1.765645], [5.279852, 5.273531, 0.005463], [3.518441, 3.523162, 3.525794], [3.518547, 5.273531, 5.276163], [5.27488, 3.519451, 5.276163], [5.27488, 5.273531, 3.522083], [3.518441, 3.523162, 7.026533], [3.517393, 5.273531, 8.787729], [5.27859, 3.523162, 8.786681], [5.27488, 5.273531, 7.030243], [3.525429, 7.021649, 0.005463], [3.544003, 8.758487, 1.791207], [5.27859, 7.023901, 1.765645], [5.280841, 8.777061, 0.005463], [3.518441, 7.023901, 3.525794], [3.517393, 8.785097, 5.276163], [5.27488, 7.027611, 5.276163], [5.27859, 8.784049, 3.525794], [3.518441, 7.023901, 7.026533], [3.544003, 8.758487, 8.761119], [5.27859, 7.023901, 8.786681], [5.27859, 8.784049, 7.026533], [7.028959, 0.002831, 0.005463], [7.028959, 1.761965, 1.764597], [8.777077, 0.002831, 1.772633], [8.777077, 1.770001, 0.005463], [7.028959, 0.002831, 3.527056], [7.028959, 1.763119, 5.276163], [8.778066, 0.002831, 5.276163], [8.779329, 1.763013, 3.525794], [7.028959, 0.002831, 7.02527], [7.028959, 1.761965, 8.787729], [8.777077, 0.002831, 8.779693], [8.779329, 1.763013, 7.026533], [7.028959, 3.524424, 0.005463], [7.028959, 5.273531, 1.765751], [8.779329, 3.523162, 1.765645], [8.778066, 5.273531, 0.005463], [7.028959, 3.519451, 3.522083], [7.028959, 5.273531, 5.276163], [8.783039, 3.519451, 5.276163], [8.783039, 5.273531, 3.522083], [7.028959, 3.519451, 7.030243], [7.028959, 5.273531, 8.786575], [8.779329, 3.523162, 8.786681], [8.783039, 5.273531, 7.030243], [7.028959, 7.022638, 0.005463], [7.028959, 8.785097, 1.764597], [8.779329, 7.023901, 1.765645], [8.777077, 8.777061, 0.005463], [7.028959, 7.027611, 3.522083], [7.028959, 8.783943, 5.276163], [8.783039, 7.027611, 5.276163], [8.779329, 8.784049, 3.525794], [7.028959, 7.027611, 7.030243], [7.028959, 8.785097, 8.787729], [8.779329, 7.023901, 8.786681], [8.779329, 8.784049, 7.026533], [1.758259, 0.002831, 0.005463]]}, "relaxed_by_dft_angstrom": {"symbols": ["Co", "Co", "Co", "Co", "Co", "Co", "Co", "Co", "Co", "Co", "Co", "Co", "Co", "Co", "Co", "Co", "Co", "Co", "Co", "Co", "Co", "Co", "Co", "Co", "Co", "Co", "Co", "Co", "Co", "Co", "Co", "Co", "Co", "Co", "Co", "Co", "Co", "Co", "Co", "Co", "Co", "Co", "Co", "Co", "Co", "Co", "Co", "Co", "Co", "Co", "Co", "Co", "Co", "Co", "Co", "Co", "Co", "Co", "Co", "Co", "Co", "Co", "Co", "Co", "Co", "Co", "Co", "Co", "Co", "Co", "Co", "Co", "Co", "Co", "Co", "Co", "Co", "Co", "Co", "Co", "Co", "Co", "Co", "Co", "Co", "Co", "Co", "Co", "Co", "Co", "Co", "Co", "Co", "Co", "Co", "Co", "Co", "Co", "Co", "Co", "Co", "Co", "Co", "Co", "Co", "Co", "Co", "Co", "N"], "cell": [[10.5414, 0.0, 0.0], [0.0, 10.5414, 0.0], [0.0, 0.0, 10.5414]], "positions": [[-0.109027, 0.002831, 0.005463], [-0.016355, 1.777445, 1.780077], [1.758259, 0.002831, 1.87275], [1.758259, 1.870118, 0.005463], [-0.009182, 0.002831, 3.532931], [-0.003676, 1.764766, 5.276163], [1.758259, 0.002831, 5.276163], [1.758259, 1.770272, 3.532931], [-0.009182, 0.002831, 7.019395], [-0.016355, 1.777445, 8.772249], [1.758259, 0.002831, 8.679576], [1.758259, 1.770272, 7.019395], [-0.009182, 3.530299, 0.005463], [-0.003676, 5.273531, 1.767398], [1.758259, 3.530299, 1.772904], [1.758259, 5.273531, 0.005463], [-0.002108, 3.521417, 3.524049], [-0.005448, 5.273531, 5.276163], [1.758259, 3.526139, 5.276163], [1.758259, 5.273531, 3.528771], [-0.002108, 3.521417, 7.028277], [-0.003676, 5.273531, 8.784928], [1.758259, 3.530299, 8.779422], [1.758259, 5.273531, 7.023555], [-0.009182, 7.016763, 0.005463], [-0.016355, 8.769617, 1.780077], [1.758259, 7.016763, 1.772904], [1.758259, 8.676944, 0.005463], [-0.002108, 7.025645, 3.524049], [-0.003676, 8.782296, 5.276163], [1.758259, 7.020923, 5.276163], [1.758259, 8.77679, 3.532931], [-0.002108, 7.025645, 7.028277], [-0.016355, 8.769617, 8.772249], [1.758259, 7.016763, 8.779422], [1.758259, 8.77679, 7.019395], [3.625546, 0.002831, 0.005463], [3.532873, 1.777445, 1.780077], [5.285727, 0.002831, 1.772904], [5.285727, 1.770272, 0.005463], [3.5257, 0.002831, 3.532931], [3.520194, 1.764766, 5.276163], [5.281567, 0.002831, 5.276163], [5.276845, 1.763198, 3.524049], [3.5257, 0.002831, 7.019395], [3.532873, 1.777445, 8.772249], [5.285727, 0.002831, 8.779422], [5.276845, 1.763198, 7.028277], [3.5257, 3.530299, 0.005463], [3.520194, 5.273531, 1.767398], [5.276845, 3.521417, 1.76583], [5.281567, 5.273531, 0.005463], [3.518626, 3.521417, 3.524049], [3.521966, 5.273531, 5.276163], [5.274964, 3.519536, 5.276163], [5.274964, 5.273531, 3.522168], [3.518626, 3.521417, 7.028277], [3.520194, 5.273531, 8.784928], [5.276845, 3.521417, 8.786496], [5.274964, 5.273531, 7.030158], [3.5257, 7.016763, 0.005463], [3.532873, 8.769617, 1.780077], [5.276845, 7.025645, 1.76583], [5.285727, 8.77679, 0.005463], [3.518626, 7.025645, 3.524049], [3.520194, 8.782296, 5.276163], [5.274964, 7.027526, 5.276163], [5.276845, 8.783864, 3.524049], [3.518626, 7.025645, 7.028277], [3.532873, 8.769617, 8.772249], [5.276845, 7.025645, 8.786496], [5.276845, 8.783864, 7.028277], [7.028959, 0.002831, 0.005463], [7.028959, 1.764766, 1.767398], [8.772191, 0.002831, 1.772904], [8.772191, 1.770272, 0.005463], [7.028959, 0.002831, 3.528771], [7.028959, 1.766538, 5.276163], [8.776351, 0.002831, 5.276163], [8.781073, 1.763198, 3.524049], [7.028959, 0.002831, 7.023555], [7.028959, 1.764766, 8.784928], [8.772191, 0.002831, 8.779422], [8.781073, 1.763198, 7.028277], [7.028959, 3.526139, 0.005463], [7.028959, 5.273531, 1.76917], [8.781073, 3.521417, 1.76583], [8.776351, 5.273531, 0.005463], [7.028959, 3.519536, 3.522168], [7.028959, 5.273531, 5.276163], [8.782954, 3.519536, 5.276163], [8.782954, 5.273531, 3.522168], [7.028959, 3.519536, 7.030158], [7.028959, 5.273531, 8.783156], [8.781073, 3.521417, 8.786496], [8.782954, 5.273531, 7.030158], [7.028959, 7.020923, 0.005463], [7.028959, 8.782296, 1.767398], [8.781073, 7.025645, 1.76583], [8.772191, 8.77679, 0.005463], [7.028959, 7.027526, 3.522168], [7.028959, 8.780524, 5.276163], [8.782954, 7.027526, 5.276163], [8.781073, 8.783864, 3.524049], [7.028959, 7.027526, 7.030158], [7.028959, 8.782296, 8.784928], [8.781073, 7.025645, 8.786496], [8.781073, 8.783864, 7.028277], [1.758259, 0.002831, 0.005463]]}}, {"cell": "clean Σ5(210) tilt boundary", "dft_version": "0.2.0", "k_mesh": [5, 4, 2], "energy_eV": -451566.4246210194, "stress_GPa": [[1.6314, -0.0106, 0.0351], [-0.0106, 3.216, 0.0229], [0.0351, 0.0229, 0.1059]], "total_site_moment_bohr_magnetons": 171.86, "start_made_by": "relaxation in the learned potential PET-OMat", "start_angstrom": {"symbols": ["Co", "Co", "Co", "Co", "Co", "Co", "Co", "Co", "Co", "Co", "Co", "Co", "Co", "Co", "Co", "Co", "Co", "Co", "Co", "Co", "Co", "Co", "Co", "Co", "Co", "Co", "Co", "Co", "Co", "Co", "Co", "Co", "Co", "Co", "Co", "Co", "Co", "Co", "Co", "Co", "Co", "Co", "Co", "Co", "Co", "Co", "Co", "Co", "Co", "Co", "Co", "Co", "Co", "Co", "Co", "Co", "Co", "Co", "Co", "Co", "Co", "Co", "Co", "Co", "Co", "Co", "Co", "Co", "Co", "Co", "Co", "Co", "Co", "Co", "Co", "Co", "Co", "Co", "Co", "Co", "Co", "Co", "Co", "Co", "Co", "Co", "Co", "Co"], "cell": [[7.0276, 0.0, 0.0], [0.0, 7.857096, -0.0], [-1.7569, -0.78571, 17.805987]], "positions": [[1.753147, 3.133728, 14.070207], [3.510207, 4.693011, 14.590036], [1.753363, 6.259583, 15.442981], [1.753302, 3.944539, 16.295298], [3.510115, 5.486709, 17.005949], [5.267083, -0.78548, 17.817278], [1.753352, 1.585137, 0.82262], [3.510165, 3.127307, 1.533271], [3.510104, 0.812263, 2.385587], [1.75326, 2.378835, 3.238532], [3.510319, 3.938118, 3.758361], [1.752694, 5.520577, 12.975297], [1.753119, 3.137698, 11.877654], [3.509909, 4.696283, 11.354159], [3.509965, 2.325697, 10.513047], [1.753144, 3.947771, 9.649158], [1.753283, 1.571649, 8.914284], [3.510322, 3.124075, 8.17941], [1.753502, 4.74615, 7.315522], [1.753558, 2.375563, 6.474409], [3.510348, 3.934149, 5.950914], [3.510773, 1.551269, 4.853271], [3.510047, 7.062276, 14.070207], [5.267107, 0.764463, 14.590036], [3.510263, 2.331036, 15.442981], [3.510202, 0.015991, 16.295298], [5.267015, 1.558161, 17.005949], [-0.003617, 3.143068, 17.817278], [3.510252, 5.513685, 0.82262], [5.267065, 7.055855, 1.533271], [5.267004, 4.740811, 2.385587], [3.51016, 6.307383, 3.238532], [5.267219, 0.00957, 3.758361], [3.509594, 1.59203, 12.975297], [3.510019, 7.066245, 11.877654], [5.266809, 0.767735, 11.354159], [5.266865, 6.254244, 10.513047], [3.510044, 0.019223, 9.649158], [3.510183, 5.500197, 8.914284], [5.267222, 7.052623, 8.17941], [3.510402, 0.817602, 7.315522], [3.510458, 6.304111, 6.474409], [5.267248, 0.005601, 5.950914], [5.267673, 5.479817, 4.853271], [5.266947, 3.133728, 14.070207], [-0.003593, 4.693011, 14.590036], [5.267163, 6.259583, 15.442981], [5.267102, 3.944539, 16.295298], [-0.003685, 5.486709, 17.005949], [1.753283, -0.78548, 17.817278], [5.267152, 1.585137, 0.82262], [-0.003635, 3.127307, 1.533271], [-0.003696, 0.812263, 2.385587], [5.26706, 2.378835, 3.238532], [-0.003481, 3.938118, 3.758361], [5.266494, 5.520577, 12.975297], [5.266919, 3.137698, 11.877654], [-0.003891, 4.696283, 11.354159], [-0.003835, 2.325697, 10.513047], [5.266944, 3.947771, 9.649158], [5.267083, 1.571649, 8.914284], [-0.003478, 3.124075, 8.17941], [5.267302, 4.74615, 7.315522], [5.267358, 2.375563, 6.474409], [-0.003452, 3.934149, 5.950914], [-0.003027, 1.551269, 4.853271], [-0.003753, 7.062276, 14.070207], [1.753307, 0.764463, 14.590036], [-0.003537, 2.331036, 15.442981], [-0.003598, 0.015991, 16.295298], [1.753215, 1.558161, 17.005949], [3.510183, 3.143068, 17.817278], [-0.003548, 5.513685, 0.82262], [1.753265, 7.055855, 1.533271], [1.753204, 4.740811, 2.385587], [-0.00364, 6.307383, 3.238532], [1.753419, 0.00957, 3.758361], [-0.004206, 1.59203, 12.975297], [-0.003781, 7.066245, 11.877654], [1.753009, 0.767735, 11.354159], [1.753065, 6.254244, 10.513047], [-0.003756, 0.019223, 9.649158], [-0.003617, 5.500197, 8.914284], [1.753422, 7.052623, 8.17941], [-0.003398, 0.817602, 7.315522], [-0.003342, 6.304111, 6.474409], [1.753448, 0.005601, 5.950914], [1.753873, 5.479817, 4.853271]]}, "relaxed_by_dft_angstrom": {"symbols": ["Co", "Co", "Co", "Co", "Co", "Co", "Co", "Co", "Co", "Co", "Co", "Co", "Co", "Co", "Co", "Co", "Co", "Co", "Co", "Co", "Co", "Co", "Co", "Co", "Co", "Co", "Co", "Co", "Co", "Co", "Co", "Co", "Co", "Co", "Co", "Co", "Co", "Co", "Co", "Co", "Co", "Co", "Co", "Co", "Co", "Co", "Co", "Co", "Co", "Co", "Co", "Co", "Co", "Co", "Co", "Co", "Co", "Co", "Co", "Co", "Co", "Co", "Co", "Co", "Co", "Co", "Co", "Co", "Co", "Co", "Co", "Co", "Co", "Co", "Co", "Co", "Co", "Co", "Co", "Co", "Co", "Co", "Co", "Co", "Co", "Co", "Co", "Co"], "cell": [[7.0276, 0.0, 0.0], [0.0, 7.857096, 0.0], [-1.7569, -0.78571, 17.805987]], "positions": [[1.753403, 3.126752, 14.063715], [3.510309, 4.68473, 14.605615], [1.753304, 6.254845, 15.459917], [1.75337, 3.94184, 16.287407], [3.510266, 5.491234, 17.007361], [5.267083, -0.78548, 17.817278], [1.753201, 1.580612, 0.821207], [3.510097, 3.130007, 1.541161], [3.510163, 0.817001, 2.368651], [1.753158, 2.387116, 3.222953], [3.510063, 3.945094, 3.764853], [1.753025, 5.52484, 12.976732], [1.752983, 3.131037, 11.879602], [3.509924, 4.687573, 11.351225], [3.509956, 2.321942, 10.498071], [1.753191, 3.946679, 9.653115], [1.753283, 1.571649, 8.914284], [3.510276, 3.125167, 8.175454], [1.753511, 4.749904, 7.330497], [1.753543, 2.384273, 6.477343], [3.510484, 3.940809, 5.948966], [3.510442, 1.547006, 4.851836], [3.510303, 7.0553, 14.063715], [5.267209, 0.756182, 14.605615], [3.510204, 2.326297, 15.459917], [3.51027, 0.013292, 16.287407], [5.267166, 1.562686, 17.007361], [-0.003617, 3.143068, 17.817278], [3.510101, 5.50916, 0.821207], [5.266997, 7.058555, 1.541161], [5.267063, 4.745549, 2.368651], [3.510058, 6.315664, 3.222953], [5.266963, 0.016546, 3.764853], [3.509925, 1.596292, 12.976732], [3.509883, 7.059585, 11.879602], [5.266824, 0.759025, 11.351225], [5.266856, 6.25049, 10.498071], [3.510091, 0.018131, 9.653115], [3.510183, 5.500197, 8.914284], [5.267176, 7.053715, 8.175454], [3.510411, 0.821356, 7.330497], [3.510443, 6.312821, 6.477343], [5.267384, 0.012261, 5.948966], [5.267342, 5.475554, 4.851836], [5.267203, 3.126752, 14.063715], [-0.003491, 4.68473, 14.605615], [5.267104, 6.254845, 15.459917], [5.26717, 3.94184, 16.287407], [-0.003534, 5.491234, 17.007361], [1.753283, -0.78548, 17.817278], [5.267001, 1.580612, 0.821207], [-0.003703, 3.130007, 1.541161], [-0.003637, 0.817001, 2.368651], [5.266958, 2.387116, 3.222953], [-0.003737, 3.945094, 3.764853], [5.266825, 5.52484, 12.976732], [5.266783, 3.131037, 11.879602], [-0.003876, 4.687573, 11.351225], [-0.003844, 2.321942, 10.498071], [5.266991, 3.946679, 9.653115], [5.267083, 1.571649, 8.914284], [-0.003524, 3.125167, 8.175454], [5.267311, 4.749904, 7.330497], [5.267343, 2.384273, 6.477343], [-0.003316, 3.940809, 5.948966], [-0.003358, 1.547006, 4.851836], [-0.003497, 7.0553, 14.063715], [1.753409, 0.756182, 14.605615], [-0.003596, 2.326297, 15.459917], [-0.00353, 0.013292, 16.287407], [1.753366, 1.562686, 17.007361], [3.510183, 3.143068, 17.817278], [-0.003699, 5.50916, 0.821207], [1.753197, 7.058555, 1.541161], [1.753263, 4.745549, 2.368651], [-0.003742, 6.315664, 3.222953], [1.753163, 0.016546, 3.764853], [-0.003875, 1.596292, 12.976732], [-0.003917, 7.059585, 11.879602], [1.753024, 0.759025, 11.351225], [1.753056, 6.25049, 10.498071], [-0.003709, 0.018131, 9.653115], [-0.003617, 5.500197, 8.914284], [1.753376, 7.053715, 8.175454], [-0.003389, 0.821356, 7.330497], [-0.003357, 6.312821, 6.477343], [1.753584, 0.012261, 5.948966], [1.753542, 5.475554, 4.851836]]}}, {"cell": "Σ5(210) tilt boundary with one N", "site": "interstitial, 6 neighbours at 1.90–1.94 Å and the next at 3.15", "energy_from_the_grain_eV": -1.147, "dft_version": "0.2.0", "k_mesh": [5, 4, 2], "energy_eV": -451951.1831918692, "stress_GPa": [[0.5633, -0.004, 0.0112], [-0.004, 2.1004, 0.0192], [0.0112, 0.0192, -1.1301]], "total_site_moment_bohr_magnetons": 170.86, "start_made_by": "relaxation in the learned potential PET-OMat", "start_angstrom": {"symbols": ["Co", "Co", "Co", "Co", "Co", "Co", "Co", "Co", "Co", "Co", "Co", "Co", "Co", "Co", "Co", "Co", "Co", "Co", "Co", "Co", "Co", "Co", "Co", "Co", "Co", "Co", "Co", "Co", "Co", "Co", "Co", "Co", "Co", "Co", "Co", "Co", "Co", "Co", "Co", "Co", "Co", "Co", "Co", "Co", "Co", "Co", "Co", "Co", "Co", "Co", "Co", "Co", "Co", "Co", "Co", "Co", "Co", "Co", "Co", "Co", "Co", "Co", "Co", "Co", "Co", "Co", "Co", "Co", "Co", "Co", "Co", "Co", "Co", "Co", "Co", "Co", "Co", "Co", "Co", "Co", "Co", "Co", "Co", "Co", "Co", "Co", "Co", "Co", "N"], "cell": [[7.0276, 0.0, 0.0], [0.0, 7.857096, 0.0], [-1.7569, -0.78571, 17.805987]], "positions": [[1.752891, 3.118269, 14.068593], [3.510106, 4.675378, 14.595354], [1.754443, 6.245665, 15.452961], [1.754474, 3.937589, 16.281049], [3.510147, 5.488629, 16.996699], [5.26556, -0.787627, 17.797236], [1.753255, 1.580224, 0.808356], [3.504131, 3.137092, 1.533245], [3.530216, 0.803315, 2.319445], [1.753413, 2.40557, 3.168072], [3.529488, 3.979436, 3.762946], [1.752261, 5.51992, 12.98629], [1.752599, 3.129795, 11.890295], [3.51137, 4.683868, 11.376995], [3.506632, 2.323603, 10.5157], [1.753705, 3.953167, 9.671332], [1.753633, 1.57551, 8.937814], [3.505755, 3.134899, 8.195398], [1.753617, 4.759281, 7.344799], [1.753756, 2.40226, 6.545992], [3.528637, 3.977967, 5.963804], [3.615019, 1.595894, 4.858161], [3.510425, 7.04761, 14.070166], [5.267531, 0.749992, 14.599557], [3.510389, 2.318829, 15.457767], [3.510332, 0.011758, 16.277671], [5.2692, 1.562999, 17.001824], [-0.003753, 3.145303, 17.811337], [3.506436, 5.509668, 0.805325], [5.266747, 7.059805, 1.522071], [5.267143, 4.748696, 2.343097], [3.515963, 6.318736, 3.190237], [5.267786, 0.015448, 3.760246], [3.508716, 1.595382, 12.986002], [3.511261, 7.054868, 11.896924], [5.266542, 0.75654, 11.381303], [5.266745, 6.251226, 10.519388], [3.5108, 0.021035, 9.685987], [3.507335, 5.50397, 8.943228], [5.267409, 7.059062, 8.206964], [3.531708, 0.811543, 7.389875], [3.515928, 6.318644, 6.521784], [5.268566, 0.012617, 5.965615], [5.267961, 5.507415, 4.858045], [5.267945, 3.118654, 14.0683], [-0.003635, 4.675466, 14.596606], [5.266043, 6.245743, 15.452712], [5.265934, 3.937639, 16.280993], [-0.003583, 5.486579, 16.989005], [1.754648, -0.787343, 17.797078], [5.266888, 1.588502, 0.795942], [0.001931, 3.136978, 1.533455], [-0.02318, 0.803605, 2.319697], [5.26654, 2.39441, 3.165421], [-0.022704, 3.978825, 3.763255], [5.267977, 5.519576, 12.985035], [5.26783, 3.124698, 11.890239], [-0.005905, 4.684603, 11.373591], [-0.000506, 2.323074, 10.515261], [5.266778, 3.953942, 9.677374], [5.267053, 1.581954, 8.954314], [0.000838, 3.135423, 8.1959], [5.266877, 4.757486, 7.366581], [5.266489, 2.39506, 6.54455], [-0.021354, 3.977191, 5.964376], [-0.108264, 1.598039, 4.857967], [-0.003273, 7.047753, 14.072161], [1.752898, 0.749504, 14.601363], [-0.003698, 2.319846, 15.460124], [-0.003865, 0.010873, 16.282101], [1.751173, 1.562729, 17.001904], [3.509997, 3.145086, 17.806415], [-0.000128, 5.509318, 0.805237], [1.753171, 7.059321, 1.508155], [1.75327, 4.752027, 2.367794], [-0.010278, 6.318119, 3.188873], [1.753305, -0.037162, 3.73487], [-0.002029, 1.594071, 12.986353], [-0.004596, 7.054677, 11.897884], [1.752764, 0.75626, 11.377357], [1.753323, 6.248074, 10.527691], [-0.00386, 0.020633, 9.686309], [-0.000521, 5.503894, 8.943281], [1.753636, 7.057749, 8.220125], [-0.024424, 0.812452, 7.390251], [-0.010082, 6.317687, 6.523276], [1.752161, -0.040283, 5.992233], [1.753064, 5.498559, 4.857835], [1.754161, 1.49134, 4.862521]]}, "relaxed_by_dft_angstrom": {"symbols": ["Co", "Co", "Co", "Co", "Co", "Co", "Co", "Co", "Co", "Co", "Co", "Co", "Co", "Co", "Co", "Co", "Co", "Co", "Co", "Co", "Co", "Co", "Co", "Co", "Co", "Co", "Co", "Co", "Co", "Co", "Co", "Co", "Co", "Co", "Co", "Co", "Co", "Co", "Co", "Co", "Co", "Co", "Co", "Co", "Co", "Co", "Co", "Co", "Co", "Co", "Co", "Co", "Co", "Co", "Co", "Co", "Co", "Co", "Co", "Co", "Co", "Co", "Co", "Co", "Co", "Co", "Co", "Co", "Co", "Co", "Co", "Co", "Co", "Co", "Co", "Co", "Co", "Co", "Co", "Co", "Co", "Co", "Co", "Co", "Co", "Co", "Co", "Co", "N"], "cell": [[7.0276, 0.0, 0.0], [0.0, 7.857096, 0.0], [-1.7569, -0.78571, 17.805987]], "positions": [[1.754967, 3.120507, 14.071441], [3.509347, 4.677219, 14.599501], [1.754071, 6.24846, 15.453348], [1.75253, 3.939946, 16.285153], [3.510544, 5.490192, 17.00019], [5.266798, -0.784038, 17.800496], [1.753339, 1.585729, 0.804928], [3.511545, 3.141364, 1.515971], [3.521488, 0.815133, 2.350657], [1.753698, 2.410885, 3.136825], [3.533134, 3.9647, 3.75683], [1.755616, 5.521906, 12.989197], [1.753844, 3.128178, 11.893454], [3.511585, 4.682122, 11.372881], [3.504716, 2.315286, 10.520453], [1.752878, 3.94867, 9.668967], [1.752949, 1.572693, 8.938074], [3.513682, 3.135755, 8.215122], [1.753469, 4.755363, 7.342518], [1.753771, 2.406018, 6.584371], [3.53275, 3.957662, 5.967741], [3.647423, 1.642932, 4.856863], [3.510033, 7.049864, 14.068741], [5.267938, 0.748918, 14.596449], [3.510659, 2.319289, 15.454272], [3.510017, 0.010122, 16.281631], [5.269121, 1.557645, 16.998864], [-0.003729, 3.14466, 17.811867], [3.507508, 5.519414, 0.807974], [5.267128, 7.063622, 1.523058], [5.266988, 4.755877, 2.349105], [3.51481, 6.308948, 3.203139], [5.266956, 0.015334, 3.756674], [3.512887, 1.594938, 12.988239], [3.51368, 7.052337, 11.892943], [5.267029, 0.751767, 11.373958], [5.267484, 6.247917, 10.514931], [3.508706, 0.01843, 9.680333], [3.508551, 5.507484, 8.941098], [5.267275, 7.060235, 8.202802], [3.526441, 0.81932, 7.362436], [3.51513, 6.303911, 6.508378], [5.267225, 0.012084, 5.964341], [5.267492, 5.495206, 4.85634], [5.265879, 3.123573, 14.071744], [-0.002422, 4.675536, 14.590365], [5.266408, 6.247513, 15.451303], [5.268141, 3.940113, 16.286009], [-0.0038, 5.48572, 16.990148], [1.753726, -0.784139, 17.80088], [5.267015, 1.587045, 0.795758], [-0.004908, 3.141056, 1.516282], [-0.015332, 0.815127, 2.350716], [5.267078, 2.395675, 3.175409], [-0.026487, 3.964099, 3.756517], [5.264556, 5.517905, 12.987127], [5.265711, 3.123596, 11.892474], [-0.005557, 4.681588, 11.378382], [0.001366, 2.316335, 10.521279], [5.267306, 3.949838, 9.680032], [5.267164, 1.57486, 8.959902], [-0.006996, 3.1358, 8.214499], [5.267213, 4.762171, 7.359961], [5.26747, 2.3904, 6.54261], [-0.025974, 3.958147, 5.967523], [-0.140417, 1.64284, 4.856612], [-0.003437, 7.047378, 14.06932], [1.75272, 0.749186, 14.592766], [-0.003773, 2.320208, 15.457252], [-0.003284, 0.009805, 16.280683], [1.751668, 1.557942, 16.998266], [3.510676, 3.148719, 17.801621], [-0.000865, 5.519197, 0.808293], [1.753417, 7.058042, 1.513135], [1.753416, 4.753983, 2.369312], [-0.008487, 6.308604, 3.202726], [1.752607, -0.043475, 3.731438], [-0.006593, 1.596103, 12.988768], [-0.007685, 7.05157, 11.893271], [1.75283, 0.751459, 11.38705], [1.752463, 6.24393, 10.52945], [-0.002537, 0.019395, 9.68046], [-0.001909, 5.507221, 8.941285], [1.753147, 7.053686, 8.212878], [-0.019771, 0.819336, 7.362429], [-0.008246, 6.303918, 6.508367], [1.753264, -0.042459, 5.993564], [1.753222, 5.457568, 4.856762], [1.753632, 1.533362, 4.859532]]}}, {"cell": "Σ5(210) tilt boundary with one N", "site": "interstitial, 6 neighbours at 1.83–1.97 Å and the next at 3.01", "energy_from_the_grain_eV": -0.583, "dft_version": "0.2.0", "k_mesh": [5, 4, 2], "energy_eV": -451950.6158411504, "stress_GPa": [[0.3838, -0.0094, 0.0087], [-0.0094, 1.5007, -0.0604], [0.0087, -0.0604, -1.2124]], "total_site_moment_bohr_magnetons": 170.37, "start_made_by": "relaxation in the learned potential PET-OMat", "start_angstrom": {"symbols": ["Co", "Co", "Co", "Co", "Co", "Co", "Co", "Co", "Co", "Co", "Co", "Co", "Co", "Co", "Co", "Co", "Co", "Co", "Co", "Co", "Co", "Co", "Co", "Co", "Co", "Co", "Co", "Co", "Co", "Co", "Co", "Co", "Co", "Co", "Co", "Co", "Co", "Co", "Co", "Co", "Co", "Co", "Co", "Co", "Co", "Co", "Co", "Co", "Co", "Co", "Co", "Co", "Co", "Co", "Co", "Co", "Co", "Co", "Co", "Co", "Co", "Co", "Co", "Co", "Co", "Co", "Co", "Co", "Co", "Co", "Co", "Co", "Co", "Co", "Co", "Co", "Co", "Co", "Co", "Co", "Co", "Co", "Co", "Co", "Co", "Co", "Co", "Co", "N"], "cell": [[7.0276, 0.0, 0.0], [0.0, 7.857096, 0.0], [-1.7569, -0.78571, 17.805987]], "positions": [[1.752279, 3.108201, 14.087911], [3.509593, 4.662444, 14.614885], [1.740605, 6.237503, 15.487572], [1.753288, 3.927036, 16.307791], [3.509329, 5.477964, 17.020884], [5.266387, -0.796576, 17.83729], [1.752519, 1.57275, 0.838404], [3.508851, 3.124427, 1.55404], [3.509725, 0.816221, 2.380097], [1.751617, 2.38858, 3.234402], [3.508791, 3.949428, 3.763141], [1.733833, 5.503532, 12.991324], [1.704728, 3.199773, 11.896325], [3.509023, 4.675386, 11.363701], [3.509739, 2.435044, 10.448187], [1.750179, 3.966236, 9.630866], [1.731741, 1.600146, 8.861013], [3.509716, 3.139901, 8.14808], [1.757379, 4.768607, 7.321204], [1.752344, 2.404228, 6.448032], [3.510672, 3.961551, 5.937371], [3.510034, 1.554572, 4.848386], [3.510694, 7.01412, 14.127412], [5.267662, 0.744715, 14.649559], [3.509306, 2.318784, 15.50376], [3.509415, 0.00521, 16.321925], [5.268767, 1.550316, 17.031899], [-0.004451, 3.133147, 17.837263], [3.511058, 5.501747, 0.836395], [5.266547, 7.053019, 1.551891], [5.267493, 4.74484, 2.38005], [3.509397, 6.318338, 3.229089], [5.266644, 0.018581, 3.76912], [3.509517, 1.635455, 13.060602], [3.510286, 6.949708, 11.95084], [5.367635, 0.800196, 11.328322], [5.28041, 6.238601, 10.494808], [3.509694, 0.013818, 9.631421], [3.509793, 5.510731, 8.916278], [5.262117, 7.068116, 8.173364], [3.51019, 0.839554, 7.325907], [3.509578, 6.327421, 6.479951], [5.260689, 0.024279, 5.948589], [5.263657, 5.486701, 4.850544], [5.267461, 3.107868, 14.088666], [-0.004195, 4.671163, 14.645424], [5.278984, 6.23717, 15.488589], [5.266184, 3.927099, 16.308036], [-0.003734, 5.477105, 17.035359], [1.752754, -0.796573, 17.838085], [5.266548, 1.575619, 0.842382], [-0.003668, 3.124759, 1.55581], [-0.003986, 0.815244, 2.379257], [5.267069, 2.389528, 3.236175], [-0.003156, 3.949245, 3.767746], [5.285195, 5.50354, 12.99135], [5.315222, 3.200918, 11.897254], [-0.0041, 4.716141, 11.30329], [-0.004787, 2.358374, 10.467669], [5.26897, 3.966097, 9.631247], [5.287742, 1.600478, 8.860484], [-0.004021, 3.14846, 8.152919], [5.262229, 4.768836, 7.321527], [5.267072, 2.403528, 6.448278], [-0.003965, 3.965354, 5.943041], [-0.003555, 1.550494, 4.848297], [-0.004506, 7.048637, 14.082236], [1.751696, 0.744331, 14.647516], [-0.003795, 2.312824, 15.486801], [-0.003885, -0.002624, 16.312336], [1.750826, 1.549859, 17.031279], [3.509643, 3.133711, 17.839172], [-0.00591, 5.502192, 0.836294], [1.752266, 7.053676, 1.55624], [1.751721, 4.744938, 2.376977], [-0.00432, 6.317179, 3.232313], [1.753058, 0.019137, 3.770698], [-0.004332, 1.605918, 13.001479], [-0.003201, 7.054029, 11.898814], [1.651154, 0.800304, 11.326745], [1.738934, 6.238983, 10.494198], [-0.004488, 0.025994, 9.646699], [-0.003804, 5.523028, 8.884708], [1.757351, 7.067991, 8.17303], [-0.003998, 0.832924, 7.314781], [-0.00412, 6.333416, 6.458349], [1.759914, 0.025036, 5.949405], [1.756426, 5.486612, 4.850373], [3.509846, 0.825668, 11.366611]]}, "relaxed_by_dft_angstrom": {"symbols": ["Co", "Co", "Co", "Co", "Co", "Co", "Co", "Co", "Co", "Co", "Co", "Co", "Co", "Co", "Co", "Co", "Co", "Co", "Co", "Co", "Co", "Co", "Co", "Co", "Co", "Co", "Co", "Co", "Co", "Co", "Co", "Co", "Co", "Co", "Co", "Co", "Co", "Co", "Co", "Co", "Co", "Co", "Co", "Co", "Co", "Co", "Co", "Co", "Co", "Co", "Co", "Co", "Co", "Co", "Co", "Co", "Co", "Co", "Co", "Co", "Co", "Co", "Co", "Co", "Co", "Co", "Co", "Co", "Co", "Co", "Co", "Co", "Co", "Co", "Co", "Co", "Co", "Co", "Co", "Co", "Co", "Co", "Co", "Co", "Co", "Co", "Co", "Co", "N"], "cell": [[7.0276, 0.0, 0.0], [0.0, 7.857096, 0.0], [-1.7569, -0.78571, 17.805987]], "positions": [[1.743429, 3.128185, 14.092347], [3.51007, 4.668403, 14.609301], [1.745019, 6.247272, 15.480568], [1.754029, 3.93492, 16.315638], [3.509829, 5.481924, 17.02424], [5.266918, -0.792659, 17.838806], [1.752388, 1.577449, 0.842257], [3.508825, 3.126899, 1.553215], [3.510237, 0.818354, 2.384765], [1.751255, 2.38899, 3.238502], [3.508899, 3.94512, 3.763492], [1.72773, 5.499072, 12.996824], [1.691319, 3.186496, 11.893195], [3.5096, 4.664523, 11.353887], [3.509549, 2.431304, 10.459772], [1.752174, 3.960123, 9.626484], [1.740789, 1.584563, 8.876452], [3.509613, 3.137606, 8.144299], [1.756073, 4.762436, 7.31768], [1.75542, 2.401488, 6.447719], [3.510574, 3.961314, 5.935749], [3.509944, 1.550233, 4.846542], [3.509737, 7.021697, 14.13011], [5.263764, 0.755432, 14.655036], [3.5101, 2.32678, 15.498705], [3.509926, 0.010604, 16.32202], [5.268259, 1.553688, 17.034942], [-0.004134, 3.137669, 17.837776], [3.510131, 5.506878, 0.840129], [5.266908, 7.055546, 1.551482], [5.266994, 4.747577, 2.385925], [3.509177, 6.318274, 3.231924], [5.265698, 0.015244, 3.769903], [3.510312, 1.682171, 13.092052], [3.509328, 6.930354, 11.942798], [5.395566, 0.794901, 11.308432], [5.271023, 6.245036, 10.486393], [3.50944, -0.009951, 9.626419], [3.509541, 5.493799, 8.912161], [5.260932, 7.055402, 8.164738], [3.509803, 0.832258, 7.325961], [3.50984, 6.327688, 6.475572], [5.261408, 0.029069, 5.948721], [5.262546, 5.484972, 4.846541], [5.276506, 3.128483, 14.091937], [-0.003978, 4.689559, 14.649864], [5.274637, 6.247449, 15.480607], [5.265638, 3.935123, 16.315401], [-0.003965, 5.480271, 17.036169], [1.752507, -0.792669, 17.8392], [5.2669, 1.579783, 0.843378], [-0.003243, 3.127522, 1.554249], [-0.004802, 0.817679, 2.384854], [5.267887, 2.389328, 3.237129], [-0.003468, 3.946877, 3.766129], [5.291527, 5.499753, 12.996934], [5.327775, 3.186127, 11.892751], [-0.004372, 4.71601, 11.284458], [-0.004076, 2.351243, 10.449888], [5.266933, 3.960334, 9.626589], [5.278582, 1.584759, 8.876536], [-0.004154, 3.138881, 8.147947], [5.263334, 4.762928, 7.318641], [5.264186, 2.401079, 6.448322], [-0.004822, 3.959992, 5.939892], [-0.004307, 1.546697, 4.848232], [-0.003937, 7.067878, 14.086276], [1.756201, 0.755356, 14.655239], [-0.004106, 2.31918, 15.47962], [-0.004031, 0.004407, 16.319879], [1.751409, 1.553501, 17.034662], [3.50996, 3.141234, 17.845018], [-0.004481, 5.506779, 0.84015], [1.752404, 7.056578, 1.554838], [1.752445, 4.747462, 2.383341], [-0.003943, 6.317573, 3.235103], [1.753371, 0.016451, 3.770494], [-0.004202, 1.59854, 13.003003], [-0.004255, 7.039139, 11.89867], [1.623731, 0.794994, 11.308829], [1.748001, 6.245236, 10.4865], [-0.004076, 0.007692, 9.624405], [-0.004097, 5.512924, 8.884559], [1.758464, 7.055293, 8.164652], [-0.004038, 0.831403, 7.31514], [-0.003866, 6.328094, 6.450785], [1.758379, 0.028679, 5.948955], [1.75689, 5.484414, 4.846203], [3.509778, 0.829444, 11.412933]]}}, {"cell": "Σ5(210) tilt boundary with one N", "site": "interstitial, 5 neighbours at 1.88–1.91 Å and the next at 2.73", "energy_from_the_grain_eV": -0.578, "dft_version": "0.2.0", "k_mesh": [5, 4, 2], "energy_eV": -451950.6168752305, "stress_GPa": [[0.5228, 0.0568, -0.0006], [0.0568, 2.0741, 0.0063], [-0.0006, 0.0063, -1.0218]], "total_site_moment_bohr_magnetons": 171.13, "start_made_by": "relaxation in the learned potential PET-OMat", "start_angstrom": {"symbols": ["Co", "Co", "Co", "Co", "Co", "Co", "Co", "Co", "Co", "Co", "Co", "Co", "Co", "Co", "Co", "Co", "Co", "Co", "Co", "Co", "Co", "Co", "Co", "Co", "Co", "Co", "Co", "Co", "Co", "Co", "Co", "Co", "Co", "Co", "Co", "Co", "Co", "Co", "Co", "Co", "Co", "Co", "Co", "Co", "Co", "Co", "Co", "Co", "Co", "Co", "Co", "Co", "Co", "Co", "Co", "Co", "Co", "Co", "Co", "Co", "Co", "Co", "Co", "Co", "Co", "Co", "Co", "Co", "Co", "Co", "Co", "Co", "Co", "Co", "Co", "Co", "Co", "Co", "Co", "Co", "Co", "Co", "Co", "Co", "Co", "Co", "Co", "Co", "N"], "cell": [[7.0276, 0.0, 0.0], [0.0, 7.857096, 0.0], [-1.7569, -0.78571, 17.805987]], "positions": [[1.754192, 3.125241, 14.071592], [3.511084, 4.681746, 14.602164], [1.751983, 6.251122, 15.45679], [1.75258, 3.942092, 16.287043], [3.508157, 5.491053, 17.000309], [5.266641, -0.782491, 17.808427], [1.755285, 1.583253, 0.811052], [3.505221, 3.131528, 1.53272], [3.51242, 0.806128, 2.34602], [1.73581, 2.382696, 3.242841], [3.536073, 4.009126, 3.729814], [1.75553, 5.525081, 12.984675], [1.754157, 3.135137, 11.892276], [3.510219, 4.691798, 11.365518], [3.510689, 2.326395, 10.51985], [1.755843, 3.954086, 9.67374], [1.755072, 1.581977, 8.9363], [3.506551, 3.134666, 8.195301], [1.734045, 4.773516, 7.359053], [1.738169, 2.384574, 6.47091], [3.535222, 4.017197, 5.997518], [3.531477, 1.390389, 4.855603], [3.509791, 7.052019, 14.070542], [5.267916, 0.754025, 14.598756], [3.511438, 2.322983, 15.459035], [3.511353, 0.01324, 16.280428], [5.267472, 1.565875, 17.003959], [-0.002607, 3.143713, 17.808836], [3.506908, 5.513534, 0.816656], [5.265058, 7.069311, 1.523194], [5.27598, 4.757696, 2.335273], [3.51595, 6.334442, 3.21402], [5.288707, 0.00139, 3.761489], [3.50566, 1.597517, 12.985651], [3.506986, 7.063139, 11.89369], [5.267694, 0.760673, 11.382707], [5.26381, 6.256082, 10.517224], [3.510298, 0.028069, 9.676533], [3.508516, 5.512213, 8.930098], [5.266351, 7.071166, 8.204907], [3.513457, 0.818863, 7.365808], [3.515669, 6.340708, 6.497112], [5.288647, 0.003842, 5.965345], [5.25919, 5.492879, 4.85881], [5.26662, 3.123187, 14.067816], [-0.004602, 4.682041, 14.597399], [5.267975, 6.252003, 15.45881], [5.267523, 3.941042, 16.28073], [-0.002428, 5.491967, 16.999563], [1.752684, -0.783205, 17.805915], [5.2651, 1.585033, 0.802237], [0.005724, 3.131271, 1.541517], [0.001524, 0.827576, 2.352628], [5.28462, 2.371191, 3.157974], [-0.043069, 3.967882, 3.766816], [5.264892, 5.528305, 12.984366], [5.267066, 3.133361, 11.890801], [-0.00464, 4.689423, 11.375576], [-0.003605, 2.330636, 10.513259], [5.265042, 3.954383, 9.672515], [5.265899, 1.582454, 8.947392], [0.005947, 3.134723, 8.188092], [5.277226, 4.770613, 7.374858], [5.283759, 2.375253, 6.553438], [-0.04059, 3.969432, 5.961249], [-0.074667, 1.537272, 4.858613], [-0.003228, 7.053839, 14.068356], [1.752259, 0.753634, 14.60484], [-0.004758, 2.324251, 15.458556], [-0.004717, 0.015763, 16.286471], [1.753362, 1.563705, 16.997782], [3.509039, 3.143888, 17.809877], [-0.003081, 5.512397, 0.798073], [1.752747, 7.065038, 1.524304], [1.734114, 4.759895, 2.353402], [-0.014051, 6.31465, 3.176538], [1.724722, -0.011937, 3.758342], [0.001037, 1.599588, 12.983427], [-0.000376, 7.05919, 11.890243], [1.751754, 0.76545, 11.361876], [1.755824, 6.255198, 10.515467], [-0.004384, 0.029362, 9.675291], [-0.00336, 5.509434, 8.952369], [1.752699, 7.067876, 8.204685], [0.001158, 0.839414, 7.359409], [-0.013618, 6.318738, 6.535086], [1.725001, -0.01018, 5.968267], [1.720973, 5.558761, 4.858464], [2.512533, 2.913623, 4.864363]]}, "relaxed_by_dft_angstrom": {"symbols": ["Co", "Co", "Co", "Co", "Co", "Co", "Co", "Co", "Co", "Co", "Co", "Co", "Co", "Co", "Co", "Co", "Co", "Co", "Co", "Co", "Co", "Co", "Co", "Co", "Co", "Co", "Co", "Co", "Co", "Co", "Co", "Co", "Co", "Co", "Co", "Co", "Co", "Co", "Co", "Co", "Co", "Co", "Co", "Co", "Co", "Co", "Co", "Co", "Co", "Co", "Co", "Co", "Co", "Co", "Co", "Co", "Co", "Co", "Co", "Co", "Co", "Co", "Co", "Co", "Co", "Co", "Co", "Co", "Co", "Co", "Co", "Co", "Co", "Co", "Co", "Co", "Co", "Co", "Co", "Co", "Co", "Co", "Co", "Co", "Co", "Co", "Co", "Co", "N"], "cell": [[7.0276, 0.0, 0.0], [0.0, 7.857096, 0.0], [-1.7569, -0.78571, 17.805987]], "positions": [[1.751935, 3.126359, 14.07237], [3.51032, 4.681141, 14.59584], [1.753122, 6.253527, 15.455606], [1.753692, 3.943079, 16.287862], [3.50998, 5.492119, 16.997464], [5.265026, -0.782502, 17.806737], [1.758397, 1.586693, 0.802763], [3.503944, 3.136333, 1.533022], [3.509902, 0.816809, 2.364474], [1.733218, 2.379183, 3.19593], [3.525571, 3.998569, 3.726109], [1.75253, 5.523012, 12.984989], [1.756636, 3.131928, 11.894409], [3.510125, 4.690393, 11.362644], [3.512144, 2.321814, 10.52526], [1.753264, 3.952958, 9.679937], [1.757617, 1.576325, 8.9494], [3.505552, 3.132798, 8.199652], [1.742123, 4.77466, 7.370834], [1.739241, 2.372672, 6.534712], [3.525891, 3.998873, 6.005853], [3.561495, 1.422959, 4.858177], [3.509602, 7.053087, 14.06927], [5.268497, 0.753009, 14.596889], [3.511007, 2.323157, 15.452946], [3.510462, 0.014429, 16.282838], [5.266319, 1.563273, 16.99877], [-0.003693, 3.147618, 17.80131], [3.51053, 5.521402, 0.810869], [5.262755, 7.068827, 1.523931], [5.271679, 4.755517, 2.34589], [3.516229, 6.329002, 3.237076], [5.2912, 0.008052, 3.758858], [3.504796, 1.595755, 12.98536], [3.508153, 7.062477, 11.89269], [5.269658, 0.759179, 11.379529], [5.267164, 6.254902, 10.519689], [3.515566, 0.024006, 9.676379], [3.513506, 5.511105, 8.935991], [5.263907, 7.064435, 8.200705], [3.514158, 0.820954, 7.351311], [3.515816, 6.329686, 6.469662], [5.291529, 0.008243, 5.964232], [5.285481, 5.49027, 4.855526], [5.268282, 3.124446, 14.068726], [-0.004907, 4.681531, 14.599099], [5.268169, 6.253208, 15.453945], [5.266411, 3.941871, 16.28315], [-0.001809, 5.493829, 16.999946], [1.755143, -0.781719, 17.804328], [5.264189, 1.588684, 0.805995], [0.006031, 3.138541, 1.526756], [0.001362, 0.827364, 2.351457], [5.282022, 2.378224, 3.173023], [-0.034314, 3.959764, 3.757889], [5.265028, 5.526777, 12.985128], [5.264375, 3.132776, 11.892489], [-0.004342, 4.687105, 11.371614], [-0.004348, 2.32499, 10.520593], [5.268291, 3.95216, 9.675283], [5.266035, 1.579771, 8.943828], [0.005349, 3.136867, 8.203933], [5.27798, 4.764027, 7.361325], [5.284604, 2.377233, 6.545584], [-0.027183, 3.952695, 5.965907], [-0.071426, 1.550751, 4.857796], [-0.00249, 7.053444, 14.067376], [1.751673, 0.752711, 14.603447], [-0.003845, 2.32398, 15.456673], [-0.004858, 0.01502, 16.285], [1.754466, 1.563398, 16.994983], [3.510318, 3.14551, 17.804602], [-0.004525, 5.519282, 0.797975], [1.753795, 7.068649, 1.522983], [1.743178, 4.766056, 2.34324], [-0.007548, 6.311303, 3.176146], [1.721992, -0.005112, 3.759082], [-0.000414, 1.600366, 12.98624], [-8.8e-05, 7.059957, 11.891996], [1.750587, 0.760327, 11.367474], [1.756724, 6.255421, 10.515056], [-0.007915, 0.022315, 9.673236], [-0.004609, 5.511147, 8.952341], [1.754885, 7.067829, 8.203734], [0.001147, 0.834081, 7.360936], [-0.006101, 6.308846, 6.533112], [1.723789, -0.005954, 5.964982], [1.698374, 5.566199, 4.855033], [2.434795, 2.933352, 4.869437]]}}, {"cell": "clean Σ5(310) tilt boundary", "dft_version": "0.2.0", "k_mesh": [5, 4, 2], "energy_eV": -492618.604804432, "stress_GPa": [[0.0488, 0.0481, -0.0132], [0.0481, 1.1617, 0.0395], [-0.0132, 0.0395, 0.5342]], "total_site_moment_bohr_magnetons": 187.54, "start_made_by": "relaxation in the learned potential PET-OMat", "start_angstrom": {"symbols": ["Co", "Co", "Co", "Co", "Co", "Co", "Co", "Co", "Co", "Co", "Co", "Co", "Co", "Co", "Co", "Co", "Co", "Co", "Co", "Co", "Co", "Co", "Co", "Co", "Co", "Co", "Co", "Co", "Co", "Co", "Co", "Co", "Co", "Co", "Co", "Co", "Co", "Co", "Co", "Co", "Co", "Co", "Co", "Co", "Co", "Co", "Co", "Co", "Co", "Co", "Co", "Co", "Co", "Co", "Co", "Co", "Co", "Co", "Co", "Co", "Co", "Co", "Co", "Co", "Co", "Co", "Co", "Co", "Co", "Co", "Co", "Co", "Co", "Co", "Co", "Co", "Co", "Co", "Co", "Co", "Co", "Co", "Co", "Co", "Co", "Co", "Co", "Co", "Co", "Co", "Co", "Co", "Co", "Co", "Co", "Co"], "cell": [[3.5138, 5.555806, 0.0], [-7.0276, 5.555806, 0.0], [0.0, 1.111161, 18.178242]], "positions": [[-2.636704, 10.810594, 14.196378], [-0.879789, 6.961, 14.578898], [-2.636742, 8.63243, 15.111154], [-4.393464, 4.709042, 15.663759], [-6.150515, 6.427801, 16.287619], [-0.879741, 8.071929, 16.793511], [-2.636578, 9.732866, 17.362056], [-4.393451, 5.840292, 17.896879], [-2.637217, 6.413641, 0.308053], [-0.88029, 8.076872, 0.842876], [-2.637127, 9.737809, 1.411421], [-0.880153, 5.826131, 1.917313], [-2.637203, 7.544891, 2.541173], [-0.880126, 9.177308, 3.093778], [-6.150879, 5.292933, 3.626034], [-0.880163, 6.999144, 4.008554], [-2.636998, 7.456499, 13.091003], [-0.879883, 9.191153, 13.092301], [-2.636728, 10.813626, 11.986656], [-0.880039, 6.962441, 11.600728], [-2.63668, 8.631593, 11.071899], [-4.393859, 4.705992, 10.527777], [-2.637061, 6.431985, 9.886999], [-0.880114, 8.075699, 9.394376], [-2.636754, 9.734039, 8.810556], [-4.393606, 5.821948, 8.317933], [-2.636809, 7.547941, 7.677155], [-0.880188, 9.178145, 7.133033], [-6.150629, 5.291491, 6.604204], [-0.88014, 6.996112, 6.218275], [-2.636985, 8.618585, 5.112631], [-4.39367, 4.797433, 5.113929], [0.877096, 5.254789, 14.196378], [-4.393589, 6.961, 14.578898], [0.877058, 3.076624, 15.111154], [-4.393464, 10.264847, 15.663759], [0.877085, 6.427801, 16.287619], [-4.393541, 8.071929, 16.793511], [0.877222, 4.177061, 17.362056], [2.634149, 5.840292, 17.896879], [-6.151017, 6.413641, 0.308053], [-4.39409, 8.076872, 0.842876], [0.876673, 4.182003, 1.411421], [-4.393953, 5.826131, 1.917313], [0.876597, 1.989085, 2.541173], [-4.393926, 9.177308, 3.093778], [0.876721, 5.292933, 3.626034], [-4.393963, 6.999144, 4.008554], [-6.150798, 7.456499, 13.091003], [-4.393683, 9.191153, 13.092301], [0.877072, 5.257821, 11.986656], [-4.393839, 6.962441, 11.600728], [0.87712, 3.075787, 11.071899], [-4.393859, 10.261798, 10.527777], [-6.150861, 6.431985, 9.886999], [-4.393914, 8.075699, 9.394376], [0.877046, 4.178233, 8.810556], [2.633994, 5.821948, 8.317933], [0.876991, 1.992135, 7.677155], [-4.393988, 9.178145, 7.133033], [0.876971, 5.291491, 6.604204], [-4.39394, 6.996112, 6.218275], [0.876815, 3.062779, 5.112631], [2.63393, 4.797433, 5.113929], [-2.636704, 5.254789, 14.196378], [2.634011, 6.961, 14.578898], [-2.636742, 3.076624, 15.111154], [-0.879664, 4.709042, 15.663759], [-2.636715, 6.427801, 16.287619], [-0.879741, 2.516124, 16.793511], [-2.636578, 4.177061, 17.362056], [-0.879651, 5.840292, 17.896879], [0.876583, 6.413641, 0.308053], [-0.88029, 2.521066, 0.842876], [-2.637127, 4.182003, 1.411421], [2.633647, 5.826131, 1.917313], [0.876597, 7.544891, 2.541173], [-0.880126, 3.621503, 3.093778], [-2.637079, 5.292933, 3.626034], [-0.880163, 1.443338, 4.008554], [0.876802, 7.456499, 13.091003], [-0.879883, 3.635347, 13.092301], [-2.636728, 5.257821, 11.986656], [2.633761, 6.962441, 11.600728], [-2.63668, 3.075787, 11.071899], [-0.880059, 4.705992, 10.527777], [0.876739, 6.431985, 9.886999], [-0.880114, 2.519893, 9.394376], [-2.636754, 4.178233, 8.810556], [-0.879806, 5.821948, 8.317933], [0.876991, 7.547941, 7.677155], [-0.880188, 3.62234, 7.133033], [-2.636829, 5.291491, 6.604204], [-0.88014, 1.440306, 6.218275], [-2.636985, 3.062779, 5.112631], [-0.87987, 4.797433, 5.113929]]}, "relaxed_by_dft_angstrom": {"symbols": ["Co", "Co", "Co", "Co", "Co", "Co", "Co", "Co", "Co", "Co", "Co", "Co", "Co", "Co", "Co", "Co", "Co", "Co", "Co", "Co", "Co", "Co", "Co", "Co", "Co", "Co", "Co", "Co", "Co", "Co", "Co", "Co", "Co", "Co", "Co", "Co", "Co", "Co", "Co", "Co", "Co", "Co", "Co", "Co", "Co", "Co", "Co", "Co", "Co", "Co", "Co", "Co", "Co", "Co", "Co", "Co", "Co", "Co", "Co", "Co", "Co", "Co", "Co", "Co", "Co", "Co", "Co", "Co", "Co", "Co", "Co", "Co", "Co", "Co", "Co", "Co", "Co", "Co", "Co", "Co", "Co", "Co", "Co", "Co", "Co", "Co", "Co", "Co", "Co", "Co", "Co", "Co", "Co", "Co", "Co", "Co"], "cell": [[3.5138, 5.555806, 0.0], [-7.0276, 5.555806, 0.0], [0.0, 1.111161, 18.178242]], "positions": [[-2.636446, 10.809522, 14.195969], [-0.879503, 6.940236, 14.581838], [-2.636291, 8.62345, 15.123669], [-4.393398, 4.700156, 15.673595], [-6.150312, 6.422511, 16.290955], [-0.879608, 8.066246, 16.784538], [-2.636683, 9.733011, 17.356532], [-4.393758, 5.841734, 17.901857], [-2.63691, 6.412199, 0.303075], [-0.880185, 8.076727, 0.8484], [-2.63726, 9.743492, 1.420394], [-0.880355, 5.831422, 1.913977], [-2.63727, 7.553777, 2.531337], [-0.880577, 9.186288, 3.081263], [-6.151165, 5.313697, 3.623094], [-0.880422, 7.000217, 4.008963], [-2.636435, 7.434305, 13.09108], [-0.879287, 9.23445, 13.08801], [-2.636367, 10.818494, 11.985196], [-0.879501, 6.948737, 11.59576], [-2.636293, 8.628003, 11.05985], [-4.393476, 4.69969, 10.51775], [-2.636699, 6.430099, 9.886192], [-0.87992, 8.073597, 9.393431], [-2.636948, 9.736141, 8.811501], [-4.393969, 5.823833, 8.31874], [-2.637192, 7.554242, 7.687182], [-0.880575, 9.181736, 7.145081], [-6.151167, 5.305195, 6.609172], [-0.8805, 6.991244, 6.219736], [-2.637581, 8.575288, 5.116922], [-4.394232, 4.819628, 5.113852], [0.877354, 5.253716, 14.195969], [-4.393303, 6.940236, 14.581838], [0.877509, 3.067644, 15.123669], [-4.393398, 10.255962, 15.673595], [0.877288, 6.422511, 16.290955], [-4.393408, 8.066246, 16.784538], [0.877117, 4.177205, 17.356532], [2.633842, 5.841734, 17.901857], [-6.15071, 6.412199, 0.303075], [-4.393985, 8.076727, 0.8484], [0.87654, 4.187686, 1.420394], [-4.394155, 5.831422, 1.913977], [0.87653, 1.997971, 2.531337], [-4.394377, 9.186288, 3.081263], [0.876435, 5.313697, 3.623094], [-4.394222, 7.000217, 4.008963], [-6.150235, 7.434305, 13.09108], [-4.393087, 9.23445, 13.08801], [0.877433, 5.262688, 11.985196], [-4.393301, 6.948737, 11.59576], [0.877507, 3.072197, 11.05985], [-4.393476, 10.255496, 10.51775], [-6.150499, 6.430099, 9.886192], [-4.39372, 8.073597, 9.393431], [0.876852, 4.180335, 8.811501], [2.633631, 5.823833, 8.31874], [0.876608, 1.998436, 7.687182], [-4.394375, 9.181736, 7.145081], [0.876433, 5.305195, 6.609172], [-4.3943, 6.991244, 6.219736], [0.876219, 3.019482, 5.116922], [2.633368, 4.819628, 5.113852], [-2.636446, 5.253716, 14.195969], [2.634297, 6.940236, 14.581838], [-2.636291, 3.067644, 15.123669], [-0.879598, 4.700156, 15.673595], [-2.636512, 6.422511, 16.290955], [-0.879608, 2.51044, 16.784538], [-2.636683, 4.177205, 17.356532], [-0.879958, 5.841734, 17.901857], [0.87689, 6.412199, 0.303075], [-0.880185, 2.520921, 0.8484], [-2.63726, 4.187686, 1.420394], [2.633445, 5.831422, 1.913977], [0.87653, 7.553777, 2.531337], [-0.880577, 3.630482, 3.081263], [-2.637365, 5.313697, 3.623094], [-0.880422, 1.444411, 4.008963], [0.877365, 7.434305, 13.09108], [-0.879287, 3.678644, 13.08801], [-2.636367, 5.262688, 11.985196], [2.634299, 6.948737, 11.59576], [-2.636293, 3.072197, 11.05985], [-0.879676, 4.69969, 10.51775], [0.877101, 6.430099, 9.886192], [-0.87992, 2.517791, 9.393431], [-2.636948, 4.180335, 8.811501], [-0.880169, 5.823833, 8.31874], [0.876608, 7.554242, 7.687182], [-0.880575, 3.62593, 7.145081], [-2.637367, 5.305195, 6.609172], [-0.8805, 1.435438, 6.219736], [-2.637581, 3.019482, 5.116922], [-0.880432, 4.819628, 5.113852]]}}, {"cell": "Σ5(310) tilt boundary with one N", "site": "interstitial, 7 neighbours at 1.92–2.18 Å and the next at 3.30", "energy_from_the_grain_eV": -1.055, "dft_version": "0.2.0", "k_mesh": [5, 4, 2], "energy_eV": -493003.2716882945, "stress_GPa": [[-0.8283, 0.047, -0.006], [0.047, -0.1926, -0.0343], [-0.006, -0.0343, -0.6336]], "total_site_moment_bohr_magnetons": 187.06, "start_made_by": "relaxation in the learned potential PET-OMat", "start_angstrom": {"symbols": ["Co", "Co", "Co", "Co", "Co", "Co", "Co", "Co", "Co", "Co", "Co", "Co", "Co", "Co", "Co", "Co", "Co", "Co", "Co", "Co", "Co", "Co", "Co", "Co", "Co", "Co", "Co", "Co", "Co", "Co", "Co", "Co", "Co", "Co", "Co", "Co", "Co", "Co", "Co", "Co", "Co", "Co", "Co", "Co", "Co", "Co", "Co", "Co", "Co", "Co", "Co", "Co", "Co", "Co", "Co", "Co", "Co", "Co", "Co", "Co", "Co", "Co", "Co", "Co", "Co", "Co", "Co", "Co", "Co", "Co", "Co", "Co", "Co", "Co", "Co", "Co", "Co", "Co", "Co", "Co", "Co", "Co", "Co", "Co", "Co", "Co", "Co", "Co", "Co", "Co", "Co", "Co", "Co", "Co", "Co", "Co", "N"], "cell": [[3.5138, 5.555806, 0.0], [-7.0276, 5.555806, 0.0], [0.0, 1.111161, 18.178242]], "positions": [[-2.62448, 10.799478, 14.207701], [-0.892344, 6.905904, 14.609508], [-2.630142, 8.613874, 15.142193], [-4.400214, 4.709285, 15.733774], [-6.154787, 6.413117, 16.311609], [-0.876256, 8.055148, 16.800472], [-2.64174, 9.721234, 17.376538], [-4.396921, 5.838067, 17.925511], [-2.638113, 6.407359, 0.323027], [-0.881529, 8.072741, 0.862402], [-2.63736, 9.741034, 1.432862], [-0.878565, 5.831818, 1.925235], [-2.6367, 7.557272, 2.540957], [-0.879439, 9.190731, 3.088372], [-6.152471, 5.318599, 3.62696], [-0.877298, 7.006582, 4.007167], [-2.649904, 7.408274, 13.097548], [-1.001466, 9.234284, 13.095576], [-2.623921, 10.820411, 11.979165], [-0.886621, 6.939908, 11.567122], [-2.629086, 8.631385, 11.052803], [-4.406847, 4.734924, 10.452964], [-2.636533, 6.457086, 9.840876], [-0.867379, 8.088657, 9.386988], [-2.642446, 9.742356, 8.797844], [-4.400251, 5.840758, 8.29518], [-2.635608, 7.573829, 7.661262], [-0.875371, 9.195321, 7.13829], [-6.154862, 5.315679, 6.599856], [-0.870902, 7.008388, 6.209997], [-2.637585, 8.5837, 5.111164], [-4.39607, 4.829688, 5.112624], [0.877181, 5.243926, 14.207929], [-4.390464, 6.939086, 14.618058], [0.872764, 3.056694, 15.135103], [-4.390066, 10.240919, 15.683876], [0.884627, 6.401553, 16.311024], [-4.393642, 8.056821, 16.802838], [0.882131, 4.162889, 17.373828], [2.634733, 5.833473, 17.917147], [-6.149831, 6.406708, 0.319321], [-4.394375, 8.072104, 0.865265], [0.877852, 4.185837, 1.430005], [-4.394718, 5.831352, 1.927234], [0.875068, 2.000924, 2.539711], [-4.394629, 9.189647, 3.087395], [0.876806, 5.318818, 3.624867], [-4.394556, 7.005925, 4.007615], [-6.130487, 7.407433, 13.094371], [-4.391245, 9.231432, 13.091922], [0.876764, 5.26855, 11.983989], [-4.395727, 6.974566, 11.555754], [0.865979, 3.079921, 11.056932], [-4.392286, 10.25676, 10.515648], [-6.158248, 6.441187, 9.871579], [-4.398386, 8.087685, 9.377044], [0.880457, 4.188048, 8.799998], [2.632526, 5.833291, 8.311242], [0.873487, 2.011187, 7.678157], [-4.397582, 9.193163, 7.132333], [0.878355, 5.318572, 6.600405], [-4.399779, 7.006181, 6.210383], [0.876972, 3.027402, 5.112701], [2.632184, 4.830105, 5.109707], [-2.647079, 5.253149, 14.223635], [2.645349, 6.906322, 14.594892], [-2.635105, 3.039431, 15.205701], [-0.874682, 4.707808, 15.727547], [-2.637764, 6.414818, 16.318112], [-0.880964, 2.499737, 16.798154], [-2.636058, 4.175891, 17.389537], [-0.876573, 5.837774, 17.922712], [0.879037, 6.407641, 0.316029], [-0.877527, 2.51744, 0.860389], [-2.636396, 4.188798, 1.435726], [2.633791, 5.830392, 1.92249], [0.878565, 7.557193, 2.536414], [-0.879259, 3.634773, 3.087604], [-2.636253, 5.31969, 3.630244], [-0.881156, 1.450428, 4.010512], [0.871178, 7.406574, 13.107331], [-0.761144, 3.681919, 13.096881], [-2.646565, 5.329122, 11.934014], [2.644889, 6.926431, 11.591725], [-2.629603, 3.081536, 11.021494], [-0.866254, 4.737916, 10.458288], [0.886995, 6.438179, 9.879163], [-0.885515, 2.529931, 9.393555], [-2.632791, 4.201234, 8.790168], [-0.87084, 5.843937, 8.298256], [0.880681, 7.568815, 7.682133], [-0.879498, 3.638567, 7.140228], [-2.635345, 5.326341, 6.593409], [-0.880808, 1.446923, 6.217003], [-2.636182, 3.031112, 5.113927], [-0.877137, 4.829446, 5.112894], [-2.639139, 3.7757, 12.999074]]}, "relaxed_by_dft_angstrom": {"symbols": ["Co", "Co", "Co", "Co", "Co", "Co", "Co", "Co", "Co", "Co", "Co", "Co", "Co", "Co", "Co", "Co", "Co", "Co", "Co", "Co", "Co", "Co", "Co", "Co", "Co", "Co", "Co", "Co", "Co", "Co", "Co", "Co", "Co", "Co", "Co", "Co", "Co", "Co", "Co", "Co", "Co", "Co", "Co", "Co", "Co", "Co", "Co", "Co", "Co", "Co", "Co", "Co", "Co", "Co", "Co", "Co", "Co", "Co", "Co", "Co", "Co", "Co", "Co", "Co", "Co", "Co", "Co", "Co", "Co", "Co", "Co", "Co", "Co", "Co", "Co", "Co", "Co", "Co", "Co", "Co", "Co", "Co", "Co", "Co", "Co", "Co", "Co", "Co", "Co", "Co", "Co", "Co", "Co", "Co", "Co", "Co", "N"], "cell": [[3.5138, 5.555806, 0.0], [-7.0276, 5.555806, 0.0], [0.0, 1.111161, 18.178242]], "positions": [[-2.625547, 10.807894, 14.208418], [-0.904025, 6.946115, 14.610965], [-2.638003, 8.619426, 15.13692], [-4.402126, 4.714098, 15.726153], [-6.154384, 6.421371, 16.316317], [-0.874853, 8.070904, 16.80539], [-2.641235, 9.73065, 17.378302], [-4.395877, 5.846817, 17.926599], [-2.635841, 6.417896, 0.327738], [-0.879742, 8.081475, 0.860867], [-2.637895, 9.74798, 1.433374], [-0.876625, 5.838453, 1.925091], [-2.635718, 7.56201, 2.543863], [-0.879096, 9.195181, 3.088657], [-6.15228, 5.322188, 3.628824], [-0.876979, 7.010262, 4.008733], [-2.691416, 7.406132, 13.091659], [-1.076514, 9.173187, 13.080941], [-2.628111, 10.815567, 11.973821], [-0.905527, 6.950667, 11.571712], [-2.638937, 8.622637, 11.048664], [-4.403763, 4.711761, 10.469029], [-2.635782, 6.441221, 9.852273], [-0.876425, 8.078415, 9.376591], [-2.639517, 9.735819, 8.793612], [-4.39608, 5.830935, 8.295376], [-2.634981, 7.564298, 7.661228], [-0.876737, 9.189839, 7.136167], [-6.152874, 5.311613, 6.600989], [-0.870741, 7.004199, 6.212952], [-2.635719, 8.585267, 5.110813], [-4.393797, 4.832766, 5.113433], [0.881894, 5.245525, 14.209583], [-4.395853, 6.960003, 14.644794], [0.874978, 3.064551, 15.135227], [-4.389598, 10.258633, 15.69086], [0.883032, 6.424591, 16.298222], [-4.396032, 8.074479, 16.815478], [0.880099, 4.177885, 17.372921], [2.632501, 5.844257, 17.916292], [-6.152108, 6.415033, 0.321252], [-4.395677, 8.081347, 0.868757], [0.876543, 4.19266, 1.431374], [-4.394849, 5.838309, 1.927457], [0.875049, 2.006105, 2.542091], [-4.394921, 9.193623, 3.089066], [0.877345, 5.321905, 3.627563], [-4.394508, 7.009969, 4.00862], [-6.091793, 7.391897, 13.091407], [-4.387112, 9.254477, 13.090239], [0.884002, 5.252639, 11.973072], [-4.395116, 6.966365, 11.535971], [0.875702, 3.068008, 11.050531], [-4.390091, 10.257624, 10.499357], [-6.153935, 6.430108, 9.86346], [-4.395395, 8.08152, 9.36487], [0.877622, 4.182098, 8.800093], [2.631205, 5.827588, 8.307608], [0.874542, 2.004246, 7.671188], [-4.3965, 9.189048, 7.128781], [0.876714, 5.311108, 6.60402], [-4.397153, 7.003477, 6.212069], [0.873794, 3.027963, 5.110443], [2.631543, 4.831069, 5.111073], [-2.653427, 5.291941, 14.243679], [2.662384, 6.93176, 14.598436], [-2.630031, 3.062648, 15.161722], [-0.87278, 4.72038, 15.711264], [-2.635786, 6.433496, 16.327789], [-0.879468, 2.514471, 16.800612], [-2.633226, 4.180954, 17.377344], [-0.874691, 5.847765, 17.919928], [0.879122, 6.414775, 0.314047], [-0.877279, 2.525365, 0.859607], [-2.634807, 4.193973, 1.432109], [2.632367, 5.836902, 1.923795], [0.878183, 7.56252, 2.537508], [-0.879673, 3.638516, 3.088472], [-2.635429, 5.321584, 3.628636], [-0.882279, 1.453359, 4.010176], [0.872063, 7.345986, 13.091356], [-0.68449, 3.612326, 13.081625], [-2.653726, 5.294717, 11.940478], [2.662901, 6.939676, 11.581275], [-2.630785, 3.065013, 11.021335], [-0.872085, 4.717782, 10.483167], [0.881588, 6.432701, 9.883276], [-0.879718, 2.522551, 9.380059], [-2.633253, 4.187666, 8.794525], [-0.873715, 5.832682, 8.302881], [0.878879, 7.559594, 7.683496], [-0.880057, 3.633227, 7.136506], [-2.633921, 5.316505, 6.598322], [-0.88506, 1.444911, 6.215158], [-2.635186, 3.030648, 5.113418], [-0.877292, 4.832539, 5.112495], [-2.638596, 3.749933, 13.092466]]}}, {"cell": "Σ5(310) tilt boundary with one N", "site": "interstitial, 5 neighbours at 1.85–1.89 Å and the next at 2.76", "energy_from_the_grain_eV": -0.524, "dft_version": "0.2.0", "k_mesh": [5, 4, 2], "energy_eV": -493002.7365805587, "stress_GPa": [[-0.9346, 0.0373, -0.0169], [0.0373, 0.2545, 0.343], [-0.0169, 0.343, -0.7661]], "total_site_moment_bohr_magnetons": 186.07, "start_made_by": "relaxation in the learned potential PET-OMat", "start_angstrom": {"symbols": ["Co", "Co", "Co", "Co", "Co", "Co", "Co", "Co", "Co", "Co", "Co", "Co", "Co", "Co", "Co", "Co", "Co", "Co", "Co", "Co", "Co", "Co", "Co", "Co", "Co", "Co", "Co", "Co", "Co", "Co", "Co", "Co", "Co", "Co", "Co", "Co", "Co", "Co", "Co", "Co", "Co", "Co", "Co", "Co", "Co", "Co", "Co", "Co", "Co", "Co", "Co", "Co", "Co", "Co", "Co", "Co", "Co", "Co", "Co", "Co", "Co", "Co", "Co", "Co", "Co", "Co", "Co", "Co", "Co", "Co", "Co", "Co", "Co", "Co", "Co", "Co", "Co", "Co", "Co", "Co", "Co", "Co", "Co", "Co", "Co", "Co", "Co", "Co", "Co", "Co", "Co", "Co", "Co", "Co", "Co", "Co", "N"], "cell": [[3.5138, 5.555806, 0.0], [-7.0276, 5.555806, 0.0], [0.0, 1.111161, 18.178242]], "positions": [[-2.639791, 10.799525, 14.202111], [-0.886672, 6.942151, 14.572264], [-2.641655, 8.602661, 15.135303], [-4.41444, 4.671533, 15.707861], [-6.144517, 6.397284, 16.312471], [-0.889936, 8.031837, 16.802969], [-2.635727, 9.706785, 17.384476], [-4.40192, 5.822545, 17.930013], [-2.640779, 6.394319, 0.33181], [-0.887028, 8.057317, 0.87033], [-2.635258, 9.733162, 1.443758], [-0.880926, 5.824384, 1.933473], [-2.636542, 7.55026, 2.550356], [-0.880101, 9.184686, 3.095218], [-6.152208, 5.315726, 3.633316], [-0.877125, 7.00225, 4.015658], [-2.654305, 7.449562, 13.069899], [-0.888762, 9.224674, 13.097748], [-2.634181, 10.84003, 11.987201], [-0.877354, 7.00058, 11.551267], [-2.644522, 8.65293, 11.046895], [-4.410869, 4.71752, 10.494928], [-2.641207, 6.459548, 9.867273], [-0.882235, 8.099919, 9.374931], [-2.639094, 9.756433, 8.79017], [-4.395367, 5.844411, 8.306049], [-2.638507, 7.577976, 7.673438], [-0.879199, 9.202686, 7.137225], [-6.15191, 5.328239, 6.597635], [-0.878152, 7.011155, 6.219453], [-2.636887, 8.585489, 5.117576], [-4.393445, 4.832696, 5.114493], [0.946091, 5.236719, 14.182416], [-4.389943, 6.911894, 14.585588], [0.925344, 3.029855, 15.174127], [-4.37485, 10.24807, 15.715432], [0.907503, 6.398836, 16.337798], [-4.389205, 8.045738, 16.805923], [0.896115, 4.160298, 17.393012], [2.646056, 5.824276, 17.933612], [-6.14651, 6.400419, 0.323705], [-4.386966, 8.062785, 0.875617], [0.878792, 4.181135, 1.437073], [-4.394791, 5.822302, 1.932981], [0.876003, 1.996599, 2.54163], [-4.393729, 9.187475, 3.095108], [0.877423, 5.314935, 3.629175], [-4.396372, 7.004098, 4.013739], [-6.156999, 7.447101, 13.099256], [-4.393485, 9.236964, 13.088054], [0.923314, 5.299514, 11.940031], [-4.411245, 6.977068, 11.577031], [0.88131, 3.096144, 11.052647], [-4.377606, 10.28006, 10.493776], [-6.148378, 6.450629, 9.870743], [-4.395889, 8.097282, 9.379012], [0.878575, 4.207374, 8.805071], [2.636549, 5.849874, 8.305974], [0.877413, 2.022422, 7.680585], [-4.396764, 9.20245, 7.13931], [0.876704, 5.330657, 6.60252], [-4.395446, 7.011249, 6.21773], [0.876835, 3.031127, 5.116528], [2.631625, 4.833348, 5.116066], [-2.699964, 5.215133, 14.181195], [2.636172, 6.930235, 14.596776], [-2.677114, 3.012353, 15.174625], [-0.876274, 4.662819, 15.817654], [-2.671377, 6.400653, 16.325699], [-0.872395, 2.483922, 16.80602], [-2.6562, 4.155465, 17.384759], [-0.882754, 5.834757, 17.934894], [0.877947, 6.401261, 0.326386], [-0.87971, 2.512599, 0.859643], [-2.639502, 4.17585, 1.437046], [2.636106, 5.82776, 1.92927], [0.877305, 7.551489, 2.54334], [-0.879798, 3.629867, 3.090567], [-2.637085, 5.313602, 3.631098], [-0.879829, 1.448286, 4.013174], [0.900687, 7.465947, 13.073774], [-0.869166, 3.692427, 12.970141], [-2.682222, 5.290507, 11.939373], [2.649771, 6.974221, 11.57076], [-2.629144, 3.095586, 11.040674], [-0.876806, 4.741746, 10.503384], [0.881203, 6.46148, 9.863045], [-0.873218, 2.547713, 9.383416], [-2.634464, 4.206713, 8.802116], [-0.879931, 5.849027, 8.308952], [0.879975, 7.583565, 7.675429], [-0.876332, 3.64916, 7.14252], [-2.63637, 5.326837, 6.600622], [-0.877613, 1.458378, 6.217185], [-2.636304, 3.030331, 5.116752], [-0.879042, 4.830976, 5.114439], [-0.876883, 5.173078, 14.048925]]}, "relaxed_by_dft_angstrom": {"symbols": ["Co", "Co", "Co", "Co", "Co", "Co", "Co", "Co", "Co", "Co", "Co", "Co", "Co", "Co", "Co", "Co", "Co", "Co", "Co", "Co", "Co", "Co", "Co", "Co", "Co", "Co", "Co", "Co", "Co", "Co", "Co", "Co", "Co", "Co", "Co", "Co", "Co", "Co", "Co", "Co", "Co", "Co", "Co", "Co", "Co", "Co", "Co", "Co", "Co", "Co", "Co", "Co", "Co", "Co", "Co", "Co", "Co", "Co", "Co", "Co", "Co", "Co", "Co", "Co", "Co", "Co", "Co", "Co", "Co", "Co", "Co", "Co", "Co", "Co", "Co", "Co", "Co", "Co", "Co", "Co", "Co", "Co", "Co", "Co", "Co", "Co", "Co", "Co", "Co", "Co", "Co", "Co", "Co", "Co", "Co", "Co", "N"], "cell": [[3.5138, 5.555806, 0.0], [-7.0276, 5.555806, 0.0], [0.0, 1.111161, 18.178242]], "positions": [[-2.647187, 10.805567, 14.210124], [-0.882354, 6.974802, 14.53652], [-2.653133, 8.610867, 15.131061], [-4.419416, 4.658311, 15.708695], [-6.142417, 6.395371, 16.321816], [-0.894074, 8.02895, 16.796489], [-2.634, 9.700639, 17.389895], [-4.395534, 5.818442, 17.928475], [-2.635975, 6.386361, 0.327803], [-0.885064, 8.053005, 0.874715], [-2.634375, 9.729424, 1.444436], [-0.881482, 5.819452, 1.936234], [-2.636602, 7.544856, 2.55502], [-0.880761, 9.181257, 3.098476], [-6.150575, 5.309755, 3.631279], [-0.875577, 7.000456, 4.0163], [-2.682215, 7.457059, 13.070694], [-0.904065, 9.240926, 13.097118], [-2.630812, 10.840756, 11.988378], [-0.87639, 7.006429, 11.575972], [-2.649406, 8.651356, 11.050165], [-4.410888, 4.714823, 10.494861], [-2.641878, 6.460024, 9.877124], [-0.884633, 8.097048, 9.384266], [-2.639489, 9.759693, 8.789625], [-4.392769, 5.844983, 8.305468], [-2.638067, 7.580369, 7.678959], [-0.88178, 9.203144, 7.140405], [-6.150597, 5.331848, 6.60043], [-0.881959, 7.014956, 6.219621], [-2.638364, 8.5873, 5.114378], [-4.39364, 4.831091, 5.118199], [0.966656, 5.235288, 14.196355], [-4.404547, 6.916549, 14.588196], [0.918761, 3.039253, 15.178668], [-4.371814, 10.240585, 15.723901], [0.891384, 6.396406, 16.323167], [-4.386428, 8.041374, 16.818636], [0.897229, 4.155713, 17.406167], [2.642378, 5.820704, 17.933345], [-6.145058, 6.395193, 0.328758], [-4.385538, 8.057347, 0.880529], [0.877597, 4.175498, 1.440171], [-4.390843, 5.818117, 1.932898], [0.876146, 1.992523, 2.546271], [-4.392792, 9.183527, 3.098833], [0.8775, 5.307861, 3.631384], [-4.398319, 7.000059, 4.015273], [-6.155841, 7.452486, 13.095536], [-4.392896, 9.254101, 13.078859], [0.932103, 5.307846, 11.945644], [-4.41691, 6.982722, 11.57086], [0.875022, 3.104114, 11.048077], [-4.378028, 10.282368, 10.494205], [-6.145961, 6.452195, 9.866748], [-4.394478, 8.098588, 9.37372], [0.880517, 4.210571, 8.801893], [2.635607, 5.853094, 8.305915], [0.879821, 2.024397, 7.678567], [-4.395024, 9.206187, 7.137615], [0.876703, 5.333596, 6.601784], [-4.392757, 7.014091, 6.218271], [0.877148, 3.03167, 5.115161], [2.633692, 4.836224, 5.117664], [-2.712009, 5.211831, 14.192442], [2.647088, 6.939446, 14.615716], [-2.661524, 3.030062, 15.17467], [-0.872914, 4.662914, 15.805263], [-2.656663, 6.396619, 16.307898], [-0.871729, 2.484654, 16.831114], [-2.657575, 4.146865, 17.39372], [-0.884292, 5.822276, 17.937147], [0.872279, 6.390686, 0.322651], [-0.88192, 2.510685, 0.864877], [-2.639366, 4.170733, 1.439308], [2.632931, 5.821273, 1.930483], [0.878141, 7.5462, 2.546604], [-0.880163, 3.627335, 3.096404], [-2.63752, 5.308037, 3.631406], [-0.879671, 1.44616, 4.012983], [0.928207, 7.477648, 13.074319], [-0.856126, 3.657982, 12.875297], [-2.695874, 5.293502, 11.944719], [2.655294, 6.971809, 11.554887], [-2.61862, 3.09822, 11.048473], [-0.877276, 4.756175, 10.498485], [0.87892, 6.46525, 9.868937], [-0.873274, 2.553598, 9.3777], [-2.636707, 4.207114, 8.803514], [-0.881859, 5.850742, 8.30666], [0.875524, 7.585061, 7.675933], [-0.87733, 3.651702, 7.140941], [-2.637006, 5.327946, 6.602476], [-0.879624, 1.462552, 6.217707], [-2.636474, 3.030875, 5.112689], [-0.8803, 4.832599, 5.117929], [-0.871598, 5.154596, 14.023069]]}}, {"cell": "Σ5(310) tilt boundary with one N", "site": "interstitial, with like sites only 2.51 Å apart, 6 neighbours at 1.86–1.88 Å and the next at 3.06", "energy_from_the_grain_eV": -0.136, "dft_version": "0.2.0", "k_mesh": [5, 4, 2], "energy_eV": -493002.3545826545, "stress_GPa": [[-1.2412, 0.0311, -0.0179], [0.0311, -0.0365, 0.0426], [-0.0179, 0.0426, -0.5777]], "total_site_moment_bohr_magnetons": 185.84, "start_made_by": "relaxation in the learned potential PET-OMat", "start_angstrom": {"symbols": ["Co", "Co", "Co", "Co", "Co", "Co", "Co", "Co", "Co", "Co", "Co", "Co", "Co", "Co", "Co", "Co", "Co", "Co", "Co", "Co", "Co", "Co", "Co", "Co", "Co", "Co", "Co", "Co", "Co", "Co", "Co", "Co", "Co", "Co", "Co", "Co", "Co", "Co", "Co", "Co", "Co", "Co", "Co", "Co", "Co", "Co", "Co", "Co", "Co", "Co", "Co", "Co", "Co", "Co", "Co", "Co", "Co", "Co", "Co", "Co", "Co", "Co", "Co", "Co", "Co", "Co", "Co", "Co", "Co", "Co", "Co", "Co", "Co", "Co", "Co", "Co", "Co", "Co", "Co", "Co", "Co", "Co", "Co", "Co", "Co", "Co", "Co", "Co", "Co", "Co", "Co", "Co", "Co", "Co", "Co", "Co", "N"], "cell": [[3.5138, 5.555806, 0.0], [-7.0276, 5.555806, 0.0], [0.0, 1.111161, 18.178242]], "positions": [[-2.661618, 10.818313, 14.176928], [-0.87039, 6.955437, 14.562476], [-2.673775, 8.615724, 15.077959], [-4.39813, 4.705446, 15.573352], [-6.181184, 6.450188, 16.26725], [-0.869536, 7.979576, 16.751513], [-2.732615, 9.729934, 17.360516], [-4.404935, 5.933269, 17.93662], [-2.654726, 6.383295, 0.332256], [-0.875497, 8.05129, 0.949288], [-2.666755, 9.75285, 1.471756], [-0.869586, 5.82799, 1.932507], [-2.647706, 7.547188, 2.551028], [-0.882081, 9.190584, 3.110593], [-6.153143, 5.314548, 3.652375], [-0.879527, 7.005169, 4.017748], [-2.63569, 7.435675, 13.071725], [-0.878356, 9.24902, 13.083845], [-2.633793, 10.823191, 11.973485], [-0.878918, 6.951796, 11.591255], [-2.634912, 8.6345, 11.054114], [-4.392443, 4.703437, 10.513238], [-2.636472, 6.436208, 9.886488], [-0.879029, 8.078581, 9.395831], [-2.635441, 9.742639, 8.813075], [-4.392272, 5.828657, 8.322215], [-2.633382, 7.562338, 7.691902], [-0.878729, 9.186774, 7.15365], [-6.152917, 5.313412, 6.616896], [-0.878481, 6.99802, 6.226059], [-2.637352, 8.578601, 5.127833], [-4.393674, 4.827471, 5.134001], [0.878514, 5.270518, 14.182591], [-4.402229, 6.935376, 14.561635], [0.875201, 3.081859, 15.114272], [-4.402905, 10.264103, 15.663402], [0.895513, 6.422935, 16.291526], [-4.406654, 8.067741, 16.772312], [0.877993, 4.180831, 17.364919], [2.632214, 5.845293, 17.916806], [-6.162379, 6.415846, 0.315175], [-4.403479, 8.062907, 0.866529], [0.881689, 4.180809, 1.439112], [-4.402791, 5.825699, 1.944613], [0.877167, 1.990566, 2.552048], [-4.400995, 9.18225, 3.103842], [0.879123, 5.318406, 3.642354], [-4.400197, 7.001851, 4.032868], [-6.153573, 7.444554, 13.082295], [-4.392278, 9.23702, 13.075558], [0.879283, 5.262126, 11.976489], [-4.39639, 6.952189, 11.590145], [0.877903, 3.075431, 11.053178], [-4.392154, 10.2582, 10.515195], [-6.149297, 6.43493, 9.882941], [-4.392339, 8.078735, 9.394212], [0.876965, 4.186413, 8.81429], [2.633569, 5.828957, 8.324928], [0.877096, 2.006435, 7.693041], [-4.393279, 9.188481, 7.154699], [0.875976, 5.313225, 6.619405], [-4.391839, 6.999359, 6.236339], [0.87708, 3.022083, 5.137736], [2.630152, 4.822604, 5.129799], [-2.614042, 5.266141, 14.182336], [2.632199, 6.949915, 14.568552], [-2.59749, 3.06456, 15.083475], [-0.866602, 4.720154, 15.670946], [-2.625578, 6.45274, 16.268269], [-0.875608, 2.515851, 16.784404], [-2.541574, 4.190131, 17.364862], [-0.86779, 5.846081, 17.920694], [0.908907, 6.388623, 0.331958], [-0.874142, 2.520949, 0.873865], [-2.610118, 4.200057, 1.476617], [2.633836, 5.832428, 1.939362], [0.888695, 7.555334, 2.560052], [-0.868891, 3.628374, 3.106388], [-2.636786, 5.319661, 3.649266], [-0.871581, 1.445944, 4.032406], [0.879138, 7.441323, 13.067808], [-0.87944, 3.68727, 13.076572], [-2.635919, 5.263327, 11.975274], [2.637137, 6.950185, 11.590222], [-2.634868, 3.078917, 11.049851], [-0.878696, 4.704974, 10.514446], [0.877925, 6.435052, 9.886483], [-0.87948, 2.522896, 9.393917], [-2.635361, 4.187838, 8.812443], [-0.879253, 5.831254, 8.322525], [0.875206, 7.56263, 7.692751], [-0.879925, 3.632384, 7.152346], [-2.63437, 5.313587, 6.616138], [-0.880835, 1.441289, 6.236111], [-2.635825, 3.024464, 5.128004], [-0.876645, 4.82663, 5.12772], [-0.879351, 9.733999, 17.351796]]}, "relaxed_by_dft_angstrom": {"symbols": ["Co", "Co", "Co", "Co", "Co", "Co", "Co", "Co", "Co", "Co", "Co", "Co", "Co", "Co", "Co", "Co", "Co", "Co", "Co", "Co", "Co", "Co", "Co", "Co", "Co", "Co", "Co", "Co", "Co", "Co", "Co", "Co", "Co", "Co", "Co", "Co", "Co", "Co", "Co", "Co", "Co", "Co", "Co", "Co", "Co", "Co", "Co", "Co", "Co", "Co", "Co", "Co", "Co", "Co", "Co", "Co", "Co", "Co", "Co", "Co", "Co", "Co", "Co", "Co", "Co", "Co", "Co", "Co", "Co", "Co", "Co", "Co", "Co", "Co", "Co", "Co", "Co", "Co", "Co", "Co", "Co", "Co", "Co", "Co", "Co", "Co", "Co", "Co", "Co", "Co", "Co", "Co", "Co", "Co", "Co", "Co", "N"], "cell": [[3.5138, 5.555806, 0.0], [-7.0276, 5.555806, 0.0], [0.0, 1.111161, 18.178242]], "positions": [[-2.673498, 10.814434, 14.179303], [-0.867715, 6.960229, 14.558498], [-2.674055, 8.616673, 15.086839], [-4.397225, 4.682904, 15.529165], [-6.168356, 6.437973, 16.275639], [-0.873554, 7.973156, 16.738203], [-2.745305, 9.729788, 17.365731], [-4.400378, 5.943373, 17.932479], [-2.649317, 6.39894, 0.329765], [-0.875332, 8.05421, 0.954035], [-2.659676, 9.744791, 1.46256], [-0.87193, 5.828656, 1.934855], [-2.646957, 7.545893, 2.560275], [-0.881133, 9.18678, 3.118874], [-6.153321, 5.307341, 3.647612], [-0.88135, 7.005441, 4.021206], [-2.638304, 7.434197, 13.07844], [-0.878263, 9.241222, 13.052711], [-2.632979, 10.81877, 11.973493], [-0.876918, 6.952642, 11.595451], [-2.636666, 8.627937, 11.056287], [-4.392773, 4.700454, 10.511928], [-2.636932, 6.434123, 9.888041], [-0.879596, 8.077734, 9.395654], [-2.635919, 9.741007, 8.815045], [-4.392371, 5.8287, 8.320859], [-2.634623, 7.561642, 7.693432], [-0.880071, 9.189036, 7.151912], [-6.153564, 5.312187, 6.620348], [-0.879492, 7.000163, 6.228314], [-2.638618, 8.581523, 5.130152], [-4.394277, 4.834639, 5.135461], [0.881498, 5.272306, 14.181585], [-4.403471, 6.94534, 14.561329], [0.873856, 3.079453, 15.113045], [-4.408136, 10.260778, 15.664304], [0.895639, 6.425252, 16.29419], [-4.415136, 8.073869, 16.779688], [0.878417, 4.182184, 17.365283], [2.629629, 5.847003, 17.914733], [-6.159629, 6.417148, 0.316711], [-4.404179, 8.06276, 0.869852], [0.882593, 4.185057, 1.436932], [-4.399837, 5.827983, 1.94393], [0.878847, 1.989688, 2.558077], [-4.401245, 9.184611, 3.106784], [0.880459, 5.317606, 3.639924], [-4.401448, 7.003698, 4.034415], [-6.159171, 7.435377, 13.084658], [-4.401989, 9.238, 13.070688], [0.878263, 5.266214, 11.975211], [-4.396932, 6.95479, 11.587743], [0.877438, 3.073545, 11.057652], [-4.392318, 10.256781, 10.517015], [-6.147876, 6.433215, 9.884754], [-4.393797, 8.078827, 9.392313], [0.876152, 4.185356, 8.815358], [2.633565, 5.829908, 8.325088], [0.875977, 2.005016, 7.693886], [-4.394563, 9.191013, 7.154831], [0.876512, 5.312635, 6.620788], [-4.393302, 7.00256, 6.237354], [0.876016, 3.02444, 5.143443], [2.629657, 4.825471, 5.131142], [-2.602278, 5.264913, 14.185252], [2.63374, 6.953566, 14.577544], [-2.595213, 3.068068, 15.091141], [-0.858934, 4.724014, 15.672627], [-2.636043, 6.444736, 16.274614], [-0.862882, 2.516611, 16.79254], [-2.52831, 4.186964, 17.367562], [-0.867196, 5.84421, 17.91836], [0.90039, 6.404639, 0.329855], [-0.872314, 2.52171, 0.876805], [-2.61739, 4.191494, 1.46376], [2.633999, 5.831798, 1.936257], [0.886326, 7.556779, 2.569362], [-0.87046, 3.628058, 3.108816], [-2.636882, 5.312001, 3.643308], [-0.870178, 1.445225, 4.030414], [0.889698, 7.443633, 13.07233], [-0.869239, 3.693924, 13.075486], [-2.639423, 5.263271, 11.976737], [2.637082, 6.949303, 11.583325], [-2.634971, 3.076624, 11.049945], [-0.880119, 4.703766, 10.517687], [0.87614, 6.435134, 9.883872], [-0.878843, 2.523213, 9.392419], [-2.635843, 4.18685, 8.811278], [-0.88029, 5.830489, 8.323113], [0.875543, 7.56286, 7.691709], [-0.879553, 3.633804, 7.152108], [-2.633518, 5.313754, 6.615909], [-0.881656, 1.443313, 6.234168], [-2.634835, 3.028201, 5.128385], [-0.875245, 4.82961, 5.128274], [-0.879853, 9.736832, 17.341655]]}}, {"cell": "clean Σ5(100) twist boundary", "dft_version": "0.2.0", "k_mesh": [4, 4, 2], "energy_eV": -513145.8008726877, "stress_GPa": [[2.1205, -0.0032, 0.052], [-0.0032, 2.1253, -0.1039], [0.052, -0.1039, 0.7762]], "total_site_moment_bohr_magnetons": 195.7, "start_made_by": "relaxation in the learned potential PET-OMat", "start_angstrom": {"symbols": ["Co", "Co", "Co", "Co", "Co", "Co", "Co", "Co", "Co", "Co", "Co", "Co", "Co", "Co", "Co", "Co", "Co", "Co", "Co", "Co", "Co", "Co", "Co", "Co", "Co", "Co", "Co", "Co", "Co", "Co", "Co", "Co", "Co", "Co", "Co", "Co", "Co", "Co", "Co", "Co", "Co", "Co", "Co", "Co", "Co", "Co", "Co", "Co", "Co", "Co", "Co", "Co", "Co", "Co", "Co", "Co", "Co", "Co", "Co", "Co", "Co", "Co", "Co", "Co", "Co", "Co", "Co", "Co", "Co", "Co", "Co", "Co", "Co", "Co", "Co", "Co", "Co", "Co", "Co", "Co", "Co", "Co", "Co", "Co", "Co", "Co", "Co", "Co", "Co", "Co", "Co", "Co", "Co", "Co", "Co", "Co", "Co", "Co", "Co", "Co"], "cell": [[7.453895, -2.484632, 0.0], [2.484632, 7.453895, 0.0], [0.041411, -0.082821, 18.012229]], "positions": [[7.555285, 2.411191, 14.566749], [2.457577, 2.412761, 14.564645], [2.53662, 4.83325, 14.547994], [4.999454, 2.428413, 14.39701], [7.508661, -0.006897, 14.579157], [8.761604, 3.664341, 16.238944], [3.777966, 3.635213, 16.248772], [6.243269, 1.19243, 16.242713], [1.264661, 1.160509, 16.253542], [1.291151, 3.660859, 16.351185], [2.486001, 7.464932, 0.010518], [7.440442, 0.000803, 0.009139], [7.444361, 2.511895, 0.010707], [2.500426, 2.479785, 0.010321], [2.503322, 4.995065, 0.011922], [1.223394, 1.243916, 1.786878], [1.245772, 3.738006, 1.681547], [8.720062, 3.747938, 1.788441], [3.739682, 3.717143, 1.787354], [6.204811, 1.275381, 1.787699], [2.422438, 2.496818, 3.469056], [2.486878, 4.914631, 3.468794], [2.488417, 7.46432, 3.637353], [7.458682, 0.075435, 3.467399], [7.521989, 2.493816, 3.467871], [2.769241, 5.7717, 12.472725], [7.165768, -0.792041, 12.474829], [6.664953, 2.788164, 12.49148], [8.703415, 1.23207, 12.642464], [3.291428, 2.215989, 12.460317], [6.980185, 1.015601, 10.80053], [1.482067, 2.015431, 10.790702], [8.460918, 2.968712, 10.796761], [2.963584, 3.974241, 10.785932], [7.464391, -2.47404, 10.688289], [8.698516, 1.25148, 9.016727], [3.215246, 2.239615, 9.018106], [2.741839, 5.705359, 9.016538], [7.203685, -0.715155, 9.016925], [6.733015, 2.747258, 9.015323], [2.964139, 3.974005, 7.240367], [4.972838, 2.495453, 7.345698], [6.980726, 1.01503, 7.238804], [1.48323, 2.018467, 7.239891], [8.462793, 2.970995, 7.239546], [7.170519, -0.787765, 5.558189], [6.658802, 2.782363, 5.558451], [8.699477, 1.253781, 5.389892], [3.285895, 2.209428, 5.559846], [2.773953, 5.778308, 5.559375], [2.586021, -0.073441, 14.566749], [7.426841, 4.897393, 14.564645], [5.021252, -0.136013, 14.547994], [2.514822, 7.397676, 14.39701], [5.024029, 4.962367, 14.579157], [3.792341, 1.17971, 16.238944], [6.262598, -1.33405, 16.248772], [3.758637, 6.161694, 16.242713], [6.233924, 3.645141, 16.253542], [6.260415, 6.145491, 16.351185], [4.970633, 2.495669, 0.010518], [4.95581, 4.970066, 0.009139], [2.475097, 0.027263, 0.010707], [7.469689, 4.964416, 0.010321], [4.987954, 0.025801, 0.011922], [6.192657, 3.728548, 1.786878], [6.215035, 6.222638, 1.681547], [3.750799, 1.263307, 1.788441], [6.224313, -1.25212, 1.787354], [3.720179, 6.244645, 1.787699], [7.391701, 4.98145, 3.469056], [4.97151, -0.054632, 3.468794], [4.973049, 2.495057, 3.637353], [4.97405, 5.044698, 3.467399], [2.552725, 0.009185, 3.467871], [5.253872, 0.802436, 12.472725], [4.681136, 4.177223, 12.474829], [1.69569, 0.303532, 12.49148], [3.734152, -1.252562, 12.642464], [8.260691, 4.700621, 12.460317], [4.495553, 5.984865, 10.80053], [6.451331, 4.500063, 10.790702], [3.491655, 0.48408, 10.796761], [5.448216, -0.995022, 10.785932], [4.979759, 2.495223, 10.688289], [3.729253, -1.233151, 9.016727], [8.184509, 4.724247, 9.018106], [5.226471, 0.736095, 9.016538], [4.719053, 4.254109, 9.016925], [1.763752, 0.262626, 9.015323], [5.448771, -0.995259, 7.240367], [7.45747, -2.473811, 7.345698], [4.496095, 5.984294, 7.238804], [6.452494, 4.503098, 7.239891], [3.49353, 0.486364, 7.239546], [4.685887, 4.181498, 5.558189], [1.689539, 0.297731, 5.558451], [3.730213, -1.230851, 5.389892], [8.255159, 4.69406, 5.559846], [5.258585, 0.809045, 5.559375]]}, "relaxed_by_dft_angstrom": {"symbols": ["Co", "Co", "Co", "Co", "Co", "Co", "Co", "Co", "Co", "Co", "Co", "Co", "Co", "Co", "Co", "Co", "Co", "Co", "Co", "Co", "Co", "Co", "Co", "Co", "Co", "Co", "Co", "Co", "Co", "Co", "Co", "Co", "Co", "Co", "Co", "Co", "Co", "Co", "Co", "Co", "Co", "Co", "Co", "Co", "Co", "Co", "Co", "Co", "Co", "Co", "Co", "Co", "Co", "Co", "Co", "Co", "Co", "Co", "Co", "Co", "Co", "Co", "Co", "Co", "Co", "Co", "Co", "Co", "Co", "Co", "Co", "Co", "Co", "Co", "Co", "Co", "Co", "Co", "Co", "Co", "Co", "Co", "Co", "Co", "Co", "Co", "Co", "Co", "Co", "Co", "Co", "Co", "Co", "Co", "Co", "Co", "Co", "Co", "Co", "Co"], "cell": [[7.453895, -2.484632, 0.0], [2.484632, 7.453895, 0.0], [0.041411, -0.082821, 18.012229]], "positions": [[7.574829, 2.418711, 14.557733], [2.432145, 2.408647, 14.555177], [2.541164, 4.8124, 14.54188], [4.997622, 2.438359, 14.390403], [7.501468, 0.018266, 14.568661], [8.760157, 3.667073, 16.238679], [3.775393, 3.638, 16.252567], [6.242209, 1.196888, 16.241998], [1.262055, 1.164891, 16.256473], [1.288668, 3.663792, 16.35432], [2.48478, 7.466717, 0.010639], [7.432556, 0.006865, 0.010212], [7.447611, 2.520779, 0.010316], [2.496038, 2.474037, 0.010935], [2.510206, 4.99364, 0.011153], [1.222444, 1.245851, 1.785334], [1.245297, 3.739597, 1.678866], [8.720533, 3.748169, 1.787261], [3.738557, 3.717602, 1.785328], [6.205424, 1.27712, 1.787202], [2.399749, 2.491655, 3.476951], [2.492056, 4.89271, 3.477289], [2.486952, 7.46588, 3.64385], [7.45224, 0.099365, 3.477366], [7.544876, 2.500732, 3.477572], [2.786984, 5.782823, 12.481741], [7.147217, -0.809918, 12.484297], [6.650999, 2.804309, 12.497594], [8.710272, 1.224636, 12.649071], [3.307243, 2.195138, 12.470813], [6.981502, 1.012804, 10.800795], [1.482753, 2.0117, 10.786907], [8.463848, 2.965188, 10.797476], [2.965526, 3.969527, 10.783001], [7.465246, -2.477787, 10.685154], [8.699212, 1.249433, 9.016606], [3.215365, 2.22967, 9.017033], [2.750897, 5.702629, 9.016929], [7.196454, -0.715217, 9.016311], [6.736006, 2.75362, 9.016092], [2.965117, 3.972084, 7.241911], [4.973826, 2.494118, 7.348379], [6.981194, 1.015268, 7.239984], [1.482923, 2.017292, 7.241917], [8.464552, 2.970443, 7.240043], [7.152775, -0.802818, 5.550295], [6.644372, 2.799658, 5.549956], [8.699845, 1.251672, 5.383395], [3.301175, 2.189917, 5.549879], [2.793218, 5.792469, 5.549673], [2.605566, -0.06592, 14.557733], [7.401409, 4.893279, 14.555177], [5.025795, -0.156864, 14.54188], [2.51299, 7.407622, 14.390403], [5.016837, 4.987529, 14.568661], [3.790894, 1.182442, 16.238679], [6.260024, -1.331263, 16.252567], [3.757577, 6.166151, 16.241998], [6.231318, 3.649522, 16.256473], [6.257931, 6.148423, 16.35432], [4.969412, 2.497453, 0.010639], [4.947925, 4.976129, 0.010212], [2.478348, 0.036147, 0.010316], [7.465301, 4.958669, 0.010935], [4.994838, 0.024376, 0.011153], [6.191707, 3.730483, 1.785334], [6.21456, 6.224229, 1.678866], [3.751269, 1.263538, 1.787261], [6.223189, -1.251661, 1.785328], [3.720792, 6.246383, 1.787202], [7.369012, 4.976286, 3.476951], [4.976688, -0.076554, 3.477289], [4.971583, 2.496616, 3.64385], [4.967609, 5.068629, 3.477366], [2.575613, 0.016101, 3.477572], [5.271616, 0.813559, 12.481741], [4.662586, 4.159346, 12.484297], [1.681735, 0.319677, 12.497594], [3.741009, -1.259995, 12.649071], [8.276506, 4.679769, 12.470813], [4.49687, 5.982068, 10.800795], [6.452016, 4.496331, 10.786907], [3.494584, 0.480557, 10.797476], [5.450158, -0.999736, 10.783001], [4.980614, 2.491477, 10.685154], [3.729948, -1.235199, 9.016606], [8.184628, 4.714302, 9.017033], [5.235528, 0.733366, 9.016929], [4.711823, 4.254047, 9.016311], [1.766742, 0.268989, 9.016092], [5.449749, -0.99718, 7.241911], [7.458458, -2.475146, 7.348379], [4.496562, 5.984532, 7.239984], [6.452186, 4.501924, 7.241917], [3.495288, 0.485811, 7.240043], [4.668143, 4.166445, 5.550295], [1.675108, 0.315026, 5.549956], [3.730581, -1.232959, 5.383395], [8.270438, 4.674549, 5.549879], [5.27785, 0.823206, 5.549673]]}}, {"cell": "Σ5(100) twist boundary with one N", "site": "interstitial, 7 neighbours at 1.88–2.20 Å and the next at 2.94", "energy_from_the_grain_eV": -0.616, "dft_version": "0.2.0", "k_mesh": [4, 4, 2], "energy_eV": -513530.0388945183, "stress_GPa": [[1.0957, 0.1502, 0.2175], [0.1502, 1.4368, 0.1576], [0.2175, 0.1576, -0.0247]], "total_site_moment_bohr_magnetons": 195.12, "start_made_by": "relaxation in the learned potential PET-OMat", "start_angstrom": {"symbols": ["Co", "Co", "Co", "Co", "Co", "Co", "Co", "Co", "Co", "Co", "Co", "Co", "Co", "Co", "Co", "Co", "Co", "Co", "Co", "Co", "Co", "Co", "Co", "Co", "Co", "Co", "Co", "Co", "Co", "Co", "Co", "Co", "Co", "Co", "Co", "Co", "Co", "Co", "Co", "Co", "Co", "Co", "Co", "Co", "Co", "Co", "Co", "Co", "Co", "Co", "Co", "Co", "Co", "Co", "Co", "Co", "Co", "Co", "Co", "Co", "Co", "Co", "Co", "Co", "Co", "Co", "Co", "Co", "Co", "Co", "Co", "Co", "Co", "Co", "Co", "Co", "Co", "Co", "Co", "Co", "Co", "Co", "Co", "Co", "Co", "Co", "Co", "Co", "Co", "Co", "Co", "Co", "Co", "Co", "Co", "Co", "Co", "Co", "Co", "Co", "N"], "cell": [[7.453895, -2.484632, 0.0], [2.484632, 7.453895, 0.0], [0.041411, -0.082821, 18.012229]], "positions": [[7.563986, 2.393607, 14.577424], [2.370695, 2.35476, 14.5444], [2.50429, 4.850327, 14.534497], [5.070924, 2.331466, 14.406895], [7.46137, 0.012606, 14.575621], [8.746972, 3.649409, 16.259986], [3.756735, 3.597084, 16.287791], [6.223517, 1.160765, 16.275208], [1.234142, 1.144553, 16.273971], [1.268708, 3.638088, 16.362347], [2.466534, 7.441361, 0.030467], [7.417584, -0.02156, 0.028929], [7.438226, 2.487598, 0.032561], [2.477449, 2.444514, 0.021675], [2.494729, 4.961703, 0.020088], [1.206914, 1.216183, 1.790983], [1.237421, 3.707805, 1.692482], [8.70471, 3.719597, 1.80596], [3.720029, 3.688392, 1.79627], [6.18713, 1.247205, 1.795797], [2.379983, 2.454033, 3.494963], [2.480002, 4.866946, 3.490357], [2.47376, 7.452135, 3.649439], [7.438306, 0.073627, 3.477909], [7.523647, 2.463873, 3.474047], [2.765387, 5.848457, 12.449967], [7.180897, -0.792962, 12.47322], [6.698863, 2.831665, 12.482282], [8.651951, 1.26178, 12.619241], [3.322738, 2.23173, 12.434577], [6.997529, 1.037826, 10.776302], [1.507854, 2.042004, 10.778469], [8.470344, 3.009024, 10.778383], [2.969669, 4.012344, 10.767139], [7.486148, -2.438716, 10.676479], [8.71602, 1.284364, 9.009228], [3.238852, 2.262934, 9.014903], [2.769788, 5.742272, 9.009373], [7.21329, -0.682175, 9.006132], [6.751971, 2.78766, 9.006481], [2.982169, 4.009455, 7.244002], [4.995039, 2.525681, 7.346418], [6.997448, 1.050961, 7.236673], [1.503596, 2.052877, 7.247633], [8.481574, 3.005826, 7.232348], [7.17545, -0.773494, 5.562694], [6.661699, 2.84438, 5.543447], [8.707029, 1.276884, 5.387321], [3.319627, 2.233516, 5.559082], [2.815448, 5.823407, 5.541908], [2.579627, -0.102582, 14.586139], [7.395785, 4.839965, 14.556151], [4.998606, -0.20624, 14.54177], [2.505481, 7.407747, 14.395104], [5.03518, 4.96335, 14.608952], [3.76856, 1.128736, 16.264127], [6.240082, -1.357152, 16.265274], [3.743322, 6.150598, 16.265548], [6.236509, 3.617684, 16.300474], [6.251019, 6.109113, 16.367055], [4.949402, 2.467212, 0.027174], [4.930917, 4.947757, 0.022034], [2.465051, 0.007169, 0.024775], [7.45359, 4.930023, 0.030242], [4.9793, -0.00699, 0.030869], [6.174991, 3.701761, 1.787541], [6.202008, 6.19368, 1.691431], [3.733395, 1.236175, 1.803649], [6.20627, -1.280606, 1.80441], [3.701131, 6.215218, 1.792139], [7.348819, 4.938226, 3.494534], [4.960841, -0.101595, 3.489265], [4.957133, 2.484546, 3.647487], [4.9537, 5.041331, 3.475335], [2.552981, -0.022025, 3.473181], [5.313965, 0.811458, 12.481184], [4.694167, 4.22315, 12.433249], [1.716948, 0.363842, 12.516329], [3.732199, -1.243459, 12.655179], [8.272636, 4.734354, 12.462145], [4.511758, 6.022684, 10.796817], [6.472495, 4.534996, 10.764138], [3.515248, 0.515011, 10.804933], [5.466998, -0.96591, 10.771781], [5.0082, 2.521639, 10.689987], [3.745079, -1.196037, 9.010173], [8.203727, 4.751794, 9.006796], [5.249905, 0.766944, 9.0097], [4.728667, 4.287817, 9.014638], [1.78789, 0.307926, 9.009449], [5.464914, -0.959704, 7.239167], [7.482843, -2.443441, 7.344412], [4.512976, 6.021229, 7.238477], [6.468018, 4.537776, 7.247561], [3.513579, 0.521414, 7.229929], [4.688373, 4.196482, 5.561665], [1.693783, 0.35884, 5.543166], [3.735938, -1.208973, 5.385824], [8.287923, 4.717375, 5.559568], [5.301124, 0.85467, 5.539614], [3.777349, 3.587851, 13.9832]]}, "relaxed_by_dft_angstrom": {"symbols": ["Co", "Co", "Co", "Co", "Co", "Co", "Co", "Co", "Co", "Co", "Co", "Co", "Co", "Co", "Co", "Co", "Co", "Co", "Co", "Co", "Co", "Co", "Co", "Co", "Co", "Co", "Co", "Co", "Co", "Co", "Co", "Co", "Co", "Co", "Co", "Co", "Co", "Co", "Co", "Co", "Co", "Co", "Co", "Co", "Co", "Co", "Co", "Co", "Co", "Co", "Co", "Co", "Co", "Co", "Co", "Co", "Co", "Co", "Co", "Co", "Co", "Co", "Co", "Co", "Co", "Co", "Co", "Co", "Co", "Co", "Co", "Co", "Co", "Co", "Co", "Co", "Co", "Co", "Co", "Co", "Co", "Co", "Co", "Co", "Co", "Co", "Co", "Co", "Co", "Co", "Co", "Co", "Co", "Co", "Co", "Co", "Co", "Co", "Co", "Co", "N"], "cell": [[7.453895, -2.484632, 0.0], [2.484632, 7.453895, 0.0], [0.041411, -0.082821, 18.012229]], "positions": [[7.550511, 2.397721, 14.585653], [2.285153, 2.325018, 14.519642], [2.468034, 4.876801, 14.534804], [5.120713, 2.277139, 14.423778], [7.398762, 0.030434, 14.56613], [8.740517, 3.651891, 16.262025], [3.745944, 3.581766, 16.239254], [6.213821, 1.151907, 16.305455], [1.215274, 1.137927, 16.290062], [1.256775, 3.626754, 16.356373], [2.456745, 7.436191, 0.034381], [7.412802, -0.027042, 0.038281], [7.431719, 2.484, 0.033195], [2.471543, 2.44482, 0.020469], [2.48499, 4.955141, 0.017481], [1.201108, 1.216693, 1.789416], [1.232099, 3.707306, 1.692892], [8.698645, 3.716636, 1.806899], [3.711508, 3.6899, 1.800977], [6.180628, 1.250163, 1.792622], [2.3772, 2.452986, 3.495995], [2.470954, 4.874632, 3.486035], [2.47621, 7.454567, 3.65177], [7.430948, 0.071777, 3.477496], [7.512307, 2.461777, 3.470743], [2.786599, 5.854048, 12.45299], [7.207116, -0.789861, 12.459879], [6.699293, 2.831854, 12.485083], [8.663379, 1.268583, 12.611503], [3.332905, 2.277256, 12.439911], [7.00738, 1.039983, 10.772857], [1.524746, 2.050326, 10.7746], [8.479204, 3.012183, 10.784876], [2.985361, 4.023395, 10.766402], [7.496341, -2.43685, 10.672316], [8.725197, 1.286148, 9.008576], [3.252594, 2.266959, 9.011383], [2.777016, 5.743731, 9.007937], [7.225669, -0.683696, 9.005924], [6.761508, 2.787457, 9.006179], [2.990595, 4.010106, 7.240384], [5.003274, 2.524227, 7.343418], [7.004083, 1.049057, 7.237894], [1.511932, 2.052648, 7.249212], [8.489712, 3.005799, 7.229926], [7.185998, -0.772528, 5.56447], [6.673344, 2.839207, 5.547046], [8.708573, 1.272445, 5.384091], [3.321871, 2.23954, 5.560421], [2.820957, 5.816864, 5.542365], [2.556428, -0.116701, 14.596119], [7.405023, 4.84081, 14.558469], [4.969308, -0.207084, 14.558278], [2.502705, 7.432782, 14.387695], [5.043652, 4.968766, 14.60335], [3.752253, 1.127729, 16.258544], [6.229872, -1.357501, 16.270754], [3.73633, 6.138285, 16.260546], [6.227436, 3.608538, 16.291665], [6.246277, 6.103663, 16.378128], [4.936283, 2.471331, 0.025576], [4.917865, 4.937228, 0.014408], [2.454368, -0.00021, 0.025945], [7.445551, 4.929673, 0.03401], [4.96605, -0.008191, 0.036823], [6.166397, 3.703351, 1.785097], [6.190649, 6.189711, 1.69247], [3.724637, 1.238236, 1.803234], [6.19716, -1.28193, 1.807507], [3.69394, 6.212374, 1.78642], [7.344295, 4.936951, 3.494815], [4.9515, -0.092787, 3.483807], [4.960646, 2.487823, 3.649572], [4.943907, 5.040827, 3.47641], [2.542155, -0.024421, 3.468857], [5.326738, 0.804168, 12.488113], [4.716475, 4.248415, 12.416065], [1.744114, 0.375508, 12.51442], [3.75328, -1.229218, 12.649863], [8.275392, 4.74225, 12.457794], [4.523731, 6.032879, 10.794182], [6.480574, 4.536651, 10.764487], [3.531877, 0.5282, 10.809644], [5.481314, -0.965765, 10.771689], [5.015669, 2.526658, 10.691837], [3.753698, -1.192679, 9.00772], [8.21512, 4.754566, 9.005643], [5.258139, 0.767768, 9.008846], [4.740488, 4.288158, 9.01042], [1.799045, 0.309805, 9.006744], [5.472368, -0.960605, 7.23854], [7.490514, -2.444439, 7.341336], [4.520419, 6.021657, 7.240557], [6.476465, 4.536757, 7.249203], [3.52131, 0.522419, 7.227683], [4.702178, 4.198669, 5.564676], [1.705624, 0.356851, 5.54557], [3.739063, -1.212719, 5.384566], [8.289843, 4.720433, 5.560531], [5.304062, 0.84855, 5.541087], [3.776798, 3.536631, 14.03633]]}}, {"cell": "Σ5(100) twist boundary with one N", "site": "interstitial, 6 neighbours at 1.88–2.02 Å and the next at 2.63", "energy_from_the_grain_eV": -0.568, "dft_version": "0.2.0", "k_mesh": [4, 4, 2], "energy_eV": -513529.9878601726, "stress_GPa": [[1.1732, -0.0915, -0.2499], [-0.0915, 1.2426, -0.0248], [-0.2499, -0.0248, -0.1461]], "total_site_moment_bohr_magnetons": 194.73, "start_made_by": "relaxation in the learned potential PET-OMat", "start_angstrom": {"symbols": ["Co", "Co", "Co", "Co", "Co", "Co", "Co", "Co", "Co", "Co", "Co", "Co", "Co", "Co", "Co", "Co", "Co", "Co", "Co", "Co", "Co", "Co", "Co", "Co", "Co", "Co", "Co", "Co", "Co", "Co", "Co", "Co", "Co", "Co", "Co", "Co", "Co", "Co", "Co", "Co", "Co", "Co", "Co", "Co", "Co", "Co", "Co", "Co", "Co", "Co", "Co", "Co", "Co", "Co", "Co", "Co", "Co", "Co", "Co", "Co", "Co", "Co", "Co", "Co", "Co", "Co", "Co", "Co", "Co", "Co", "Co", "Co", "Co", "Co", "Co", "Co", "Co", "Co", "Co", "Co", "Co", "Co", "Co", "Co", "Co", "Co", "Co", "Co", "Co", "Co", "Co", "Co", "Co", "Co", "Co", "Co", "Co", "Co", "Co", "Co", "N"], "cell": [[7.453895, -2.484632, 0.0], [2.484632, 7.453895, 0.0], [0.041411, -0.082821, 18.012229]], "positions": [[7.696175, 2.280829, 14.581097], [2.451578, 2.360833, 14.572047], [2.651181, 4.747304, 14.509887], [4.912101, 2.318934, 14.372515], [7.56567, -0.090499, 14.595998], [8.85754, 3.588165, 16.256362], [3.808704, 3.585223, 16.295676], [6.303833, 1.091635, 16.271368], [1.329871, 1.096756, 16.294296], [1.357735, 3.59822, 16.376161], [2.548632, 7.398105, 0.030644], [7.496818, -0.052665, 0.031406], [7.510804, 2.456334, 0.018204], [2.558868, 2.405182, 0.036648], [2.57899, 4.932511, 0.030437], [1.283361, 1.174922, 1.785731], [1.314443, 3.688487, 1.69323], [8.778032, 3.682335, 1.803495], [3.801038, 3.657969, 1.783121], [6.263177, 1.213369, 1.805608], [2.45164, 2.429251, 3.471641], [2.571139, 4.828588, 3.514433], [2.511241, 7.421677, 3.644454], [7.530868, 0.025891, 3.45733], [7.589928, 2.437986, 3.48404], [2.691519, 5.848674, 12.469335], [7.081248, -0.713372, 12.481935], [6.601657, 2.892712, 12.516532], [8.679149, 1.267048, 12.633667], [3.238231, 2.272588, 12.443988], [6.919801, 1.090398, 10.806066], [1.421438, 2.076033, 10.770317], [8.39036, 3.040365, 10.797994], [2.891892, 4.04339, 10.745196], [7.418496, -2.393409, 10.678354], [8.628499, 1.323592, 9.008596], [3.157882, 2.302057, 9.007025], [2.687808, 5.783493, 9.007334], [7.137169, -0.634745, 9.007407], [6.674585, 2.826047, 9.012439], [2.902778, 4.046855, 7.259109], [4.92585, 2.57576, 7.340001], [6.918662, 1.092292, 7.219611], [1.421641, 2.086985, 7.241135], [8.398668, 3.040547, 7.232795], [7.078042, -0.729675, 5.543843], [6.59735, 2.888914, 5.514319], [8.656788, 1.289687, 5.386796], [3.251483, 2.276936, 5.575218], [2.717322, 5.855673, 5.559309], [2.674806, -0.094272, 14.551652], [7.544914, 4.869308, 14.562558], [5.112243, -0.214999, 14.511235], [2.576209, 7.343818, 14.409119], [5.068596, 4.967574, 14.561788], [3.846189, 1.1215, 16.257677], [6.329975, -1.398334, 16.284961], [3.832578, 6.111672, 16.248636], [6.286539, 3.57058, 16.280365], [6.335883, 6.111768, 16.349937], [5.030718, 2.432544, 0.022122], [5.019011, 4.920418, 0.014872], [2.544814, -0.033069, 0.029915], [7.522593, 4.890324, 0.01104], [5.054255, -0.038743, 0.029827], [6.253125, 3.663129, 1.773345], [6.283915, 6.166469, 1.694076], [3.813485, 1.195203, 1.810056], [6.278915, -1.314465, 1.783569], [3.779926, 6.180635, 1.810775], [7.41957, 4.90699, 3.473799], [5.058486, -0.145141, 3.51678], [4.999051, 2.453864, 3.643203], [5.048011, 4.995109, 3.459772], [2.624118, -0.045181, 3.488475], [5.181172, 0.845205, 12.446252], [4.549153, 4.260131, 12.438174], [1.628053, 0.396881, 12.527214], [3.689562, -1.186407, 12.613192], [8.242238, 4.8145, 12.409525], [4.423107, 6.061458, 10.79921], [6.389537, 4.565796, 10.780539], [3.419947, 0.552728, 10.779771], [5.38933, -0.917146, 10.733752], [4.929433, 2.570319, 10.698222], [3.660821, -1.164884, 9.008741], [8.128671, 4.782863, 9.009018], [5.173009, 0.819009, 9.007635], [4.650624, 4.327635, 9.01272], [1.706853, 0.342995, 9.002375], [5.388127, -0.92098, 7.260534], [7.409707, -2.394658, 7.340051], [4.433399, 6.057055, 7.221333], [6.390142, 4.569619, 7.24441], [3.430302, 0.554414, 7.232327], [4.591753, 4.237582, 5.544109], [1.626759, 0.40128, 5.516497], [3.687975, -1.198314, 5.389576], [8.221468, 4.76467, 5.577546], [5.201954, 0.886993, 5.559037], [6.313189, 3.51677, 14.30868]]}, "relaxed_by_dft_angstrom": {"symbols": ["Co", "Co", "Co", "Co", "Co", "Co", "Co", "Co", "Co", "Co", "Co", "Co", "Co", "Co", "Co", "Co", "Co", "Co", "Co", "Co", "Co", "Co", "Co", "Co", "Co", "Co", "Co", "Co", "Co", "Co", "Co", "Co", "Co", "Co", "Co", "Co", "Co", "Co", "Co", "Co", "Co", "Co", "Co", "Co", "Co", "Co", "Co", "Co", "Co", "Co", "Co", "Co", "Co", "Co", "Co", "Co", "Co", "Co", "Co", "Co", "Co", "Co", "Co", "Co", "Co", "Co", "Co", "Co", "Co", "Co", "Co", "Co", "Co", "Co", "Co", "Co", "Co", "Co", "Co", "Co", "Co", "Co", "Co", "Co", "Co", "Co", "Co", "Co", "Co", "Co", "Co", "Co", "Co", "Co", "Co", "Co", "Co", "Co", "Co", "Co", "N"], "cell": [[7.453895, -2.484632, 0.0], [2.484632, 7.453895, 0.0], [0.041411, -0.082821, 18.012229]], "positions": [[7.710954, 2.287876, 14.596017], [2.439797, 2.363258, 14.567639], [2.664666, 4.751725, 14.503247], [4.862489, 2.32691, 14.370445], [7.553572, -0.091754, 14.606721], [8.852077, 3.600084, 16.252205], [3.821998, 3.58769, 16.294243], [6.294209, 1.118075, 16.262022], [1.323531, 1.103132, 16.300478], [1.358698, 3.603603, 16.379235], [2.541813, 7.410454, 0.03385], [7.497769, -0.03683, 0.035886], [7.508157, 2.465406, 0.02014], [2.557481, 2.417982, 0.040666], [2.574629, 4.944797, 0.031647], [1.276137, 1.189918, 1.786281], [1.309391, 3.701389, 1.696465], [8.774048, 3.695033, 1.805247], [3.796522, 3.668565, 1.781938], [6.258073, 1.229569, 1.809527], [2.449935, 2.436486, 3.477057], [2.569927, 4.839507, 3.512044], [2.506399, 7.437186, 3.649257], [7.526921, 0.039372, 3.458865], [7.581369, 2.452252, 3.482616], [2.691176, 5.831965, 12.462185], [7.077388, -0.720431, 12.487145], [6.627062, 2.849506, 12.480817], [8.678257, 1.251196, 12.627256], [3.22553, 2.275094, 12.433286], [6.917495, 1.068758, 10.797621], [1.418984, 2.064474, 10.766145], [8.40097, 3.028337, 10.784895], [2.900451, 4.033983, 10.740879], [7.417491, -2.404301, 10.677673], [8.63568, 1.305899, 9.003588], [3.163251, 2.290833, 9.005678], [2.691878, 5.775066, 9.004786], [7.140087, -0.649434, 9.003379], [6.677828, 2.810556, 9.011205], [2.908962, 4.032808, 7.259477], [4.92971, 2.562592, 7.340797], [6.922872, 1.076994, 7.218072], [1.425838, 2.072897, 7.240371], [8.404378, 3.026703, 7.236271], [7.08018, -0.738827, 5.540183], [6.60424, 2.86955, 5.524764], [8.66739, 1.27923, 5.387629], [3.254223, 2.267636, 5.576314], [2.715126, 5.840196, 5.565897], [2.665059, -0.076396, 14.552264], [7.570291, 4.925371, 14.58728], [5.102624, -0.179036, 14.524092], [2.582852, 7.349246, 14.410122], [5.084683, 4.99558, 14.569479], [3.831962, 1.132579, 16.266585], [6.332117, -1.379989, 16.296071], [3.827046, 6.119013, 16.252791], [6.295131, 3.585939, 16.282346], [6.326679, 6.123443, 16.362729], [5.026568, 2.445919, 0.026616], [5.019046, 4.930871, 0.019524], [2.536098, -0.025006, 0.034924], [7.524854, 4.90544, 0.018671], [5.049989, -0.022515, 0.030404], [6.249418, 3.677706, 1.774192], [6.278149, 6.179258, 1.69302], [3.807244, 1.207423, 1.814121], [6.274064, -1.299991, 1.784507], [3.77499, 6.190513, 1.812421], [7.419727, 4.921728, 3.473506], [5.05224, -0.129024, 3.512327], [4.994482, 2.468681, 3.646273], [5.047357, 5.002421, 3.458847], [2.610304, -0.03879, 3.483917], [5.163118, 0.838854, 12.443009], [4.561689, 4.243585, 12.444946], [1.631647, 0.384294, 12.519926], [3.702218, -1.192057, 12.611659], [8.23004, 4.794108, 12.413585], [4.429119, 6.049212, 10.803022], [6.392697, 4.554418, 10.777718], [3.42196, 0.542924, 10.773826], [5.390046, -0.932188, 10.741254], [4.927469, 2.560284, 10.688639], [3.667255, -1.181322, 9.007979], [8.134112, 4.773331, 9.007802], [5.172669, 0.804954, 9.004961], [4.65513, 4.319271, 9.009128], [1.70843, 0.326376, 9.002192], [5.393325, -0.937211, 7.258686], [7.412578, -2.409826, 7.336433], [4.440168, 6.043829, 7.217342], [6.396477, 4.556839, 7.242723], [3.43575, 0.542172, 7.233091], [4.597517, 4.231072, 5.541068], [1.635851, 0.383979, 5.524391], [3.700629, -1.207479, 5.386266], [8.221926, 4.748924, 5.573707], [5.199743, 0.873374, 5.56537], [6.314351, 3.523335, 14.268341]]}}, {"cell": "Σ5(100) twist boundary with one N", "site": "interstitial, 6 neighbours at 1.88–2.03 Å and the next at 2.58", "energy_from_the_grain_eV": -0.55, "dft_version": "0.2.0", "k_mesh": [4, 4, 2], "energy_eV": -513529.97040929995, "stress_GPa": [[1.2418, 0.1035, -0.0032], [0.1035, 1.2123, -0.4634], [-0.0032, -0.4634, -0.1311]], "total_site_moment_bohr_magnetons": 194.75, "start_made_by": "relaxation in the learned potential PET-OMat", "start_angstrom": {"symbols": ["Co", "Co", "Co", "Co", "Co", "Co", "Co", "Co", "Co", "Co", "Co", "Co", "Co", "Co", "Co", "Co", "Co", "Co", "Co", "Co", "Co", "Co", "Co", "Co", "Co", "Co", "Co", "Co", "Co", "Co", "Co", "Co", "Co", "Co", "Co", "Co", "Co", "Co", "Co", "Co", "Co", "Co", "Co", "Co", "Co", "Co", "Co", "Co", "Co", "Co", "Co", "Co", "Co", "Co", "Co", "Co", "Co", "Co", "Co", "Co", "Co", "Co", "Co", "Co", "Co", "Co", "Co", "Co", "Co", "Co", "Co", "Co", "Co", "Co", "Co", "Co", "Co", "Co", "Co", "Co", "Co", "Co", "Co", "Co", "Co", "Co", "Co", "Co", "Co", "Co", "Co", "Co", "Co", "Co", "Co", "Co", "Co", "Co", "Co", "Co", "N"], "cell": [[7.453895, -2.484632, 0.0], [2.484632, 7.453895, 0.0], [0.041411, -0.082821, 18.012229]], "positions": [[7.477825, 2.348265, 14.586457], [2.344502, 2.336263, 14.519871], [2.451139, 4.779004, 14.552315], [4.939212, 2.424346, 14.400671], [7.408602, -0.021023, 14.578627], [8.670569, 3.618777, 16.229965], [3.684375, 3.588012, 16.243381], [6.14575, 1.145802, 16.256116], [1.17764, 1.112295, 16.266575], [1.211154, 3.5999, 16.348571], [2.392891, 7.413845, 0.009705], [7.336342, -0.049832, -0.005127], [7.361838, 2.463483, -0.000463], [2.409144, 2.412625, 0.002083], [2.417966, 4.935747, 0.013338], [1.141423, 1.219758, 1.751566], [1.15348, 3.67043, 1.666598], [8.587705, 3.694447, 1.766386], [3.631425, 3.624847, 1.78458], [6.10856, 1.214794, 1.754494], [2.3073, 2.38139, 3.52619], [2.321029, 4.782858, 3.455969], [2.350379, 7.558854, 3.66918], [7.371271, 0.0872, 3.475345], [7.408661, 2.435788, 3.444642], [2.90519, 5.827655, 12.533206], [7.264892, -0.761978, 12.461887], [6.747725, 2.873632, 12.504332], [8.762717, 1.272602, 12.652354], [3.386904, 2.269327, 12.47937], [7.074466, 1.072745, 10.805228], [1.582178, 2.074737, 10.777087], [8.565606, 3.029667, 10.829046], [3.059277, 4.035443, 10.804405], [7.567788, -2.433273, 10.705345], [8.79775, 1.323831, 9.035541], [3.31992, 2.295158, 9.036016], [2.84676, 5.763797, 9.031122], [7.29233, -0.657946, 9.035456], [6.840487, 2.815083, 9.035655], [3.063845, 4.050634, 7.244886], [5.083183, 2.538869, 7.366933], [7.071344, 1.082713, 7.268543], [1.582619, 2.096688, 7.292585], [8.569019, 3.037343, 7.239137], [7.263566, -0.72938, 5.59728], [6.76096, 2.873495, 5.56176], [8.758034, 1.296504, 5.403036], [3.391136, 2.290212, 5.570003], [2.918051, 5.845952, 5.525562], [2.507637, -0.13894, 14.58361], [7.309868, 4.819126, 14.518042], [4.9362, -0.193219, 14.548367], [2.456073, 7.390896, 14.401721], [4.917916, 4.949004, 14.5763], [3.69853, 1.132545, 16.225094], [6.166265, -1.385167, 16.237035], [3.665167, 6.113786, 16.268708], [6.143715, 3.604184, 16.266041], [6.173073, 6.084614, 16.348282], [4.872989, 2.442469, 0.001472], [4.85141, 4.924964, 0.020473], [2.396378, -0.027378, 0.017311], [7.376148, 4.906846, 0.001491], [4.897633, -0.03569, 0.001736], [6.095844, 3.667929, 1.760136], [6.153146, 6.146894, 1.691056], [3.668494, 1.196045, 1.791849], [6.13399, -1.300748, 1.781667], [3.614959, 6.195867, 1.769829], [7.282959, 4.889784, 3.524909], [4.91364, -0.136559, 3.488494], [4.890875, 2.444078, 3.637907], [4.91459, 4.931801, 3.485174], [2.527668, -0.041244, 3.482582], [5.385995, 0.859271, 12.531127], [4.782396, 4.206557, 12.45929], [1.777172, 0.390043, 12.503721], [3.79117, -1.213318, 12.649271], [8.356958, 4.753434, 12.479821], [4.58833, 6.042645, 10.801412], [6.552795, 4.558427, 10.775452], [3.59212, 0.545728, 10.82693], [5.542782, -0.934921, 10.805066], [5.081705, 2.536668, 10.705126], [3.825058, -1.162998, 9.034689], [8.294355, 4.779185, 9.036513], [5.332997, 0.792931, 9.04092], [4.803647, 4.309515, 9.033144], [1.864189, 0.332533, 9.030175], [5.547205, -0.918385, 7.26413], [7.562425, -2.425973, 7.346832], [4.591695, 6.051211, 7.259101], [6.562028, 4.566751, 7.304242], [3.5999, 0.562942, 7.246461], [4.834977, 4.201212, 5.632494], [1.794961, 0.437031, 5.607482], [3.820434, -1.177233, 5.427297], [8.330226, 4.770692, 5.591335], [5.386788, 0.882043, 5.519499], [3.564024, 6.162935, 3.744024]]}, "relaxed_by_dft_angstrom": {"symbols": ["Co", "Co", "Co", "Co", "Co", "Co", "Co", "Co", "Co", "Co", "Co", "Co", "Co", "Co", "Co", "Co", "Co", "Co", "Co", "Co", "Co", "Co", "Co", "Co", "Co", "Co", "Co", "Co", "Co", "Co", "Co", "Co", "Co", "Co", "Co", "Co", "Co", "Co", "Co", "Co", "Co", "Co", "Co", "Co", "Co", "Co", "Co", "Co", "Co", "Co", "Co", "Co", "Co", "Co", "Co", "Co", "Co", "Co", "Co", "Co", "Co", "Co", "Co", "Co", "Co", "Co", "Co", "Co", "Co", "Co", "Co", "Co", "Co", "Co", "Co", "Co", "Co", "Co", "Co", "Co", "Co", "Co", "Co", "Co", "Co", "Co", "Co", "Co", "Co", "Co", "Co", "Co", "Co", "Co", "Co", "Co", "Co", "Co", "Co", "Co", "N"], "cell": [[7.453895, -2.484632, 0.0], [2.484632, 7.453895, 0.0], [0.041411, -0.082821, 18.012229]], "positions": [[7.490148, 2.351809, 14.586509], [2.355589, 2.340327, 14.523009], [2.459968, 4.793617, 14.555224], [4.9564, 2.425647, 14.397198], [7.411424, -0.018991, 14.573751], [8.685434, 3.625125, 16.227837], [3.696102, 3.594046, 16.238723], [6.160129, 1.153257, 16.259453], [1.187982, 1.118093, 16.266188], [1.22321, 3.60534, 16.345698], [2.406675, 7.421603, 0.004165], [7.348527, -0.047351, -0.010416], [7.378735, 2.465485, -0.005305], [2.421957, 2.419619, 0.000278], [2.426724, 4.940502, 0.011682], [1.145741, 1.210382, 1.752005], [1.160748, 3.673896, 1.663064], [8.617518, 3.708868, 1.777745], [3.646691, 3.636982, 1.790547], [6.118002, 1.225277, 1.746096], [2.312231, 2.374942, 3.528877], [2.333062, 4.777008, 3.441838], [2.360742, 7.609123, 3.670108], [7.374571, 0.10419, 3.481302], [7.412598, 2.449921, 3.436917], [2.890362, 5.819246, 12.524646], [7.259451, -0.764936, 12.46066], [6.738672, 2.871821, 12.509643], [8.748621, 1.262802, 12.651893], [3.374147, 2.269635, 12.471461], [7.061682, 1.068247, 10.80322], [1.569304, 2.068043, 10.77701], [8.551758, 3.024007, 10.82976], [3.046714, 4.029074, 10.802979], [7.555546, -2.438507, 10.702628], [8.781038, 1.314221, 9.038626], [3.312155, 2.287996, 9.038169], [2.83202, 5.756602, 9.030573], [7.282042, -0.666986, 9.036326], [6.826554, 2.809213, 9.038288], [3.050796, 4.034319, 7.255928], [5.069446, 2.535634, 7.366124], [7.057634, 1.07983, 7.274981], [1.571691, 2.082681, 7.296151], [8.545147, 3.034887, 7.247046], [7.263527, -0.721023, 5.605946], [6.752383, 2.871791, 5.558395], [8.737468, 1.289623, 5.410279], [3.370393, 2.284888, 5.575993], [2.871715, 5.814093, 5.565602], [2.514682, -0.137791, 14.58634], [7.32545, 4.827, 14.522412], [4.938328, -0.173828, 14.554031], [2.472103, 7.391648, 14.400189], [4.927216, 4.949703, 14.577098], [3.707879, 1.139243, 16.224947], [6.177425, -1.377651, 16.229817], [3.67855, 6.1185, 16.271259], [6.158034, 3.609633, 16.263815], [6.185355, 6.090453, 16.348836], [4.88685, 2.4525, -0.002786], [4.866726, 4.923689, 0.011208], [2.407755, -0.024469, 0.010776], [7.392552, 4.913574, 0.000808], [4.904697, -0.025528, -0.003745], [6.116777, 3.669612, 1.7498], [6.164025, 6.16115, 1.679169], [3.678906, 1.206649, 1.787466], [6.146102, -1.282258, 1.774202], [3.63233, 6.193126, 1.763424], [7.318216, 4.90066, 3.510199], [4.933042, -0.123785, 3.487119], [4.907606, 2.438659, 3.637117], [4.968283, 4.91478, 3.463106], [2.557039, -0.048632, 3.476707], [5.373816, 0.848832, 12.524943], [4.771501, 4.205493, 12.463319], [1.770002, 0.38524, 12.508923], [3.777639, -1.224579, 12.653251], [8.346043, 4.754351, 12.471569], [4.576404, 6.035886, 10.801073], [6.537988, 4.552835, 10.777628], [3.579929, 0.537441, 10.830602], [5.531641, -0.940743, 10.80576], [5.067645, 2.532232, 10.707026], [3.808783, -1.171512, 9.034082], [8.280887, 4.776699, 9.037798], [5.31704, 0.787448, 9.039239], [4.794748, 4.299907, 9.034908], [1.856331, 0.324938, 9.032602], [5.534572, -0.925017, 7.267863], [7.549911, -2.427815, 7.354811], [4.577945, 6.042519, 7.264289], [6.543694, 4.561675, 7.296673], [3.585538, 0.552452, 7.242174], [4.812133, 4.207296, 5.624415], [1.776865, 0.416815, 5.603084], [3.807829, -1.194639, 5.427973], [8.317441, 4.785694, 5.596275], [5.373051, 0.873085, 5.529798], [3.57095, 6.173108, 3.789437]]}}, {"cell": "Σ5(100) twist boundary with one N", "site": "in place of one Co, with the grains slid, 6 neighbours at 1.87–2.05 Å and the next at 3.03", "energy_from_the_grain_eV": -0.07, "dft_version": "0.2.0", "k_mesh": [4, 4, 2], "energy_eV": -508397.9483656809, "stress_GPa": [[2.5481, 0.1166, 0.1673], [0.1166, 3.2633, 0.5187], [0.1673, 0.5187, 0.7755]], "total_site_moment_bohr_magnetons": 193.85, "start_made_by": "relaxation in the learned potential PET-OMat", "start_angstrom": {"symbols": ["Co", "Co", "Co", "Co", "Co", "Co", "Co", "Co", "Co", "Co", "Co", "Co", "Co", "Co", "Co", "Co", "Co", "Co", "Co", "Co", "Co", "Co", "Co", "Co", "Co", "Co", "Co", "Co", "Co", "Co", "Co", "Co", "Co", "Co", "Co", "Co", "Co", "Co", "Co", "Co", "Co", "Co", "Co", "Co", "Co", "Co", "Co", "Co", "Co", "Co", "Co", "Co", "Co", "N", "Co", "Co", "Co", "Co", "Co", "Co", "Co", "Co", "Co", "Co", "Co", "Co", "Co", "Co", "Co", "Co", "Co", "Co", "Co", "Co", "Co", "Co", "Co", "Co", "Co", "Co", "Co", "Co", "Co", "Co", "Co", "Co", "Co", "Co", "Co", "Co", "Co", "Co", "Co", "Co", "Co", "Co", "Co", "Co", "Co", "Co"], "cell": [[7.453895, -2.484632, 0.0], [2.484632, 7.453895, 0.0], [0.041411, -0.082821, 18.012229]], "positions": [[7.696188, 1.647802, 14.538375], [2.86708, 1.543167, 14.4356], [2.967313, 4.255537, 14.396887], [5.330258, 1.959071, 14.590403], [7.759222, -0.931097, 14.532564], [9.095047, 2.998826, 16.19001], [4.054832, 3.072258, 16.239042], [6.516474, 0.518008, 16.277135], [1.595389, 0.502509, 16.357495], [1.601792, 2.922455, 16.170116], [2.765185, 6.823318, 0.024122], [7.758293, -0.599348, 0.01611], [7.80156, 1.865746, -0.042945], [2.800977, 1.884787, 0.017574], [2.781228, 4.334439, 0.004445], [1.567871, 0.643312, 1.706393], [1.570491, 3.120407, 1.81005], [9.010207, 3.088033, 1.782867], [4.022811, 3.132153, 1.796432], [6.510101, 0.622404, 1.75293], [2.804925, 1.810313, 3.544139], [2.769719, 4.382209, 3.643825], [2.829744, 6.894596, 3.444111], [7.791145, -0.599352, 3.475656], [7.718169, 1.856897, 3.4948], [2.477265, 6.445602, 12.782728], [6.915477, 0.011921, 12.583332], [6.392791, 3.350187, 12.611774], [8.537368, 1.915508, 12.440387], [3.042724, 2.856422, 12.46566], [6.705733, 1.673157, 10.789097], [1.237899, 2.665655, 10.790727], [8.188658, 3.664209, 10.818695], [2.748634, 4.684509, 10.75047], [7.194399, -1.809914, 10.849392], [8.434563, 1.918731, 9.032543], [2.971209, 2.89613, 9.032781], [2.480372, 6.409516, 9.038667], [6.954833, -0.075019, 9.037101], [6.459707, 3.419759, 9.043777], [2.743552, 4.649827, 7.347864], [4.725898, 3.168438, 7.247402], [6.691558, 1.677931, 7.274752], [1.234041, 2.636566, 7.245895], [8.164689, 3.648754, 7.28217], [6.890844, -0.021206, 5.50396], [6.429899, 3.356641, 5.404835], [8.494366, 1.906324, 5.597494], [3.007672, 2.9144, 5.563919], [2.438375, 6.342502, 5.571303], [1.861253, -0.732565, 14.30923], [7.826483, 4.33619, 14.510887], [5.210618, -0.589386, 14.423517], [1.5359, 5.425739, 14.159815], [5.416662, 4.456104, 14.54864], [4.063635, 0.562477, 16.299538], [6.541127, -1.933102, 16.302298], [4.0979, 5.503684, 16.359542], [6.578729, 3.070341, 16.322735], [6.57696, 5.587107, 16.262633], [5.272195, 1.876412, 0.00358], [5.276539, 4.366044, 0.029856], [2.818927, -0.61261, 0.049628], [7.770578, 4.355204, 0.006723], [5.289337, -0.61693, 0.035636], [6.556934, 3.117138, 1.698276], [6.547605, 5.603061, 1.818431], [4.04646, 0.625625, 1.792201], [6.503924, -1.842734, 1.800026], [4.014594, 5.579154, 1.761963], [7.777571, 4.285464, 3.543622], [5.260867, -0.579016, 3.640684], [5.317197, 1.933429, 3.447393], [5.310969, 4.369963, 3.473511], [2.749963, -0.621653, 3.487959], [4.91561, 1.341758, 12.480889], [4.43543, 4.872301, 12.491448], [1.46666, 0.980072, 12.524849], [3.452122, -0.573326, 12.620758], [7.935513, 5.446241, 12.491624], [4.190396, 6.648678, 10.838346], [6.200164, 5.139924, 10.822847], [3.207878, 1.130546, 10.750023], [5.212027, -0.323192, 10.732752], [4.729819, 3.141361, 10.780953], [3.452048, -0.592057, 9.027611], [7.946288, 5.373894, 9.033944], [4.966815, 1.425492, 9.019973], [4.472577, 4.901488, 9.032764], [1.466731, 0.921721, 9.036094], [5.226365, -0.327952, 7.344705], [7.208861, -1.799391, 7.238529], [4.200005, 6.645396, 7.266577], [6.201549, 5.117444, 7.237595], [3.189978, 1.157747, 7.288262], [4.405712, 4.942562, 5.500175], [1.460245, 0.877545, 5.402971], [3.521672, -0.577303, 5.592623], [7.975961, 5.401012, 5.555388], [4.922039, 1.373736, 5.57626]]}, "relaxed_by_dft_angstrom": {"symbols": ["Co", "Co", "Co", "Co", "Co", "Co", "Co", "Co", "Co", "Co", "Co", "Co", "Co", "Co", "Co", "Co", "Co", "Co", "Co", "Co", "Co", "Co", "Co", "Co", "Co", "Co", "Co", "Co", "Co", "Co", "Co", "Co", "Co", "Co", "Co", "Co", "Co", "Co", "Co", "Co", "Co", "Co", "Co", "Co", "Co", "Co", "Co", "Co", "Co", "Co", "Co", "Co", "Co", "N", "Co", "Co", "Co", "Co", "Co", "Co", "Co", "Co", "Co", "Co", "Co", "Co", "Co", "Co", "Co", "Co", "Co", "Co", "Co", "Co", "Co", "Co", "Co", "Co", "Co", "Co", "Co", "Co", "Co", "Co", "Co", "Co", "Co", "Co", "Co", "Co", "Co", "Co", "Co", "Co", "Co", "Co", "Co", "Co", "Co", "Co"], "cell": [[7.453895, -2.484632, 0.0], [2.484632, 7.453895, 0.0], [0.041411, -0.082821, 18.012229]], "positions": [[7.577376, 1.597166, 14.522508], [2.862011, 1.566897, 14.456284], [3.003673, 4.235914, 14.412879], [5.265185, 2.038293, 14.573293], [7.743745, -0.964506, 14.53672], [9.068847, 2.96548, 16.202018], [4.047039, 3.079706, 16.277369], [6.490882, 0.52371, 16.295075], [1.581762, 0.50342, 16.338814], [1.586781, 2.930582, 16.165941], [2.753578, 6.827096, 0.015844], [7.755709, -0.594033, 0.022181], [7.779486, 1.856517, -0.029585], [2.79627, 1.898709, 0.033753], [2.762209, 4.342959, 0.022289], [1.547709, 0.646176, 1.697661], [1.557905, 3.128398, 1.818174], [8.996865, 3.101378, 1.776963], [4.012961, 3.150232, 1.799366], [6.493915, 0.634653, 1.756229], [2.816134, 1.808512, 3.537516], [2.759504, 4.433664, 3.644487], [2.809745, 6.930446, 3.452825], [7.804001, -0.611638, 3.475184], [7.659008, 1.853226, 3.502011], [2.479909, 6.454738, 12.761726], [6.949129, 0.021288, 12.559887], [6.433488, 3.327019, 12.614441], [8.566191, 1.935086, 12.455567], [3.05155, 2.866638, 12.467064], [6.720594, 1.667387, 10.786682], [1.261641, 2.662714, 10.800462], [8.204474, 3.660892, 10.815461], [2.757376, 4.665404, 10.739569], [7.206694, -1.80405, 10.828141], [8.448384, 1.899866, 9.026853], [2.99061, 2.888981, 9.029309], [2.477198, 6.402906, 9.035287], [6.978939, -0.078887, 9.032012], [6.468847, 3.396416, 9.039184], [2.750572, 4.633736, 7.352501], [4.736631, 3.154876, 7.242151], [6.70229, 1.664522, 7.274985], [1.249062, 2.623228, 7.239931], [8.17749, 3.633031, 7.283929], [6.906649, -0.007964, 5.513917], [6.462806, 3.318316, 5.404982], [8.522108, 1.880669, 5.591585], [3.016854, 2.927186, 5.566978], [2.415476, 6.303975, 5.574131], [1.876693, -0.736361, 14.328253], [7.864049, 4.35413, 14.515797], [5.202435, -0.498417, 14.408434], [1.545391, 5.375281, 14.158996], [5.45486, 4.469652, 14.548903], [4.049064, 0.586481, 16.288263], [6.523897, -1.92703, 16.304707], [4.086285, 5.498281, 16.340335], [6.574391, 3.077222, 16.318471], [6.568635, 5.604498, 16.260019], [5.259864, 1.892475, 0.017674], [5.280353, 4.378983, 0.035094], [2.797225, -0.613616, 0.053116], [7.765887, 4.37156, 0.013624], [5.262967, -0.600808, 0.049654], [6.54055, 3.130209, 1.695456], [6.53591, 5.616987, 1.823451], [4.02574, 0.637398, 1.789374], [6.496728, -1.831579, 1.792862], [4.002734, 5.598997, 1.758715], [7.792544, 4.285882, 3.534391], [5.245768, -0.529968, 3.645309], [5.298575, 1.972221, 3.455719], [5.324016, 4.36375, 3.472431], [2.688605, -0.624168, 3.496073], [4.915009, 1.300342, 12.473237], [4.43198, 4.906748, 12.48874], [1.492264, 0.942672, 12.529541], [3.457876, -0.579716, 12.598862], [7.947028, 5.480685, 12.492695], [4.196853, 6.641133, 10.820294], [6.208468, 5.129056, 10.824589], [3.219026, 1.129203, 10.74458], [5.213933, -0.331826, 10.718995], [4.744249, 3.133897, 10.792249], [3.4621, -0.60667, 9.027314], [7.956431, 5.370359, 9.028815], [4.967593, 1.422325, 9.018108], [4.495095, 4.890774, 9.027783], [1.477537, 0.908657, 9.026477], [5.233578, -0.341503, 7.350217], [7.217738, -1.812207, 7.237818], [4.208287, 6.629278, 7.271411], [6.215938, 5.104566, 7.233395], [3.203571, 1.14174, 7.286868], [4.417781, 4.956428, 5.510401], [1.491659, 0.835694, 5.406203], [3.54475, -0.604832, 5.591444], [7.984251, 5.415174, 5.559035], [4.900517, 1.330865, 5.574418]]}}], "run_times": ["r²SCAN equation of state in the DFT code (1 atoms): 20 s on 16 vCPUs (Intel Xeon).", "vibrations with the learned potential PET-OMat (108 atoms): 93 s on 16 vCPUs (AMD EPYC).", "search for sites, and vibrations, with the learned potential PET-OMat, 4 runs (88 to 108 atoms): 140 to 353 s each on 16 vCPUs (AMD EPYC).", "r²SCAN relaxation, 2 runs (108 to 109 atoms): 507 to 917 s each on 16 vCPUs (AMD EPYC).", "search for the boundary's structure with the learned potential PET-OMat, 3 runs (88 to 100 atoms): 51 to 63 s each on 16 vCPUs (AMD EPYC).", "r²SCAN relaxation, 13 runs (88 to 101 atoms): 666 to 2,973 s each on 60 vCPUs (AMD EPYC, Intel Xeon)."]}